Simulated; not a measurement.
{"material": "Br in Ta at 650 K", "family": "solutes at the grain boundaries of liners, plugs and other chip metals", "design": {"metal": "Ta", "solute": "Br", "kelvin": 650}, "subject": "A solute's segregation to high-angle grain boundaries of a metal", "method": "The DFT code: r²SCAN with PAW at 420 eV and Gaussian smearing of 0.2 eV, extrapolated to none, with spin where the host is Co, and a starting spin on solutes that may keep one. One solute lies in a crystal of 96 to 128 atoms, or at one of three high-angle boundaries in a periodic bicrystal of 80 to 112. The learned potential PET-OMat (or PET-MAD, for Ti, and for O and F in Co, Mo and W) picks up to four sites at each, and DFT relaxes them. The boundaries' widths, the harmonic vibrations and the thermal expansion come from such a potential. White and Coghlan's isotherm combines the sites. Each energy is corrected, from DFT's stress, for the strain that the cell would release if the grain could swell or the boundary widen. The boundary's stiffness is the potential's.", "check_against_measurements": {"summary": "No usable free energy of one solute was found measured in any of these metals, so the checks are on others. On fourteen pairs in Cu, Ni, Al, Pt and Nb, the change between two solutes was 0.28 eV off, against 0.46 for predicting no change, and on ten in Fe it was 0.55 against 0.35, mostly since P and S were 1.1 and 0.7 eV too strong, with nearly every large change in the right direction. The measured values were about 0.6 of ours, so the error grows with the strength. Four pairs in hcp metals were checked, which is too few for a verdict. Ca and Y in Mg (−0.37 and −0.25 eV) were near the −0.32 and −0.27 that we derived from single boundaries' profiles (Mouhib 2024, whose own value from the peak is about −0.16, and Robson 2016). Co and Cr in Zr were too strong by 1.2 and 0.5 eV, against tracer diffusion's −0.07 and 0 (Corvalán Moya 2007), and the cause is unchecked. In an as-grown Ru film, which needn't be at equilibrium, one impurity that segregates in our calculation wasn't enriched at the boundaries (Wang and co-workers). Nothing checks the deepest site or the added volume, and the clean boundaries' energies, which the reports print, failed a check against hot metals, by threefold in W and Mo.", "properties": {"free energy of segregation to the boundaries": {"bar": "unchecked", "least_change_taken_as_resolved": "0.7 eV"}}, "failed": {"a clean boundary's energy": "an error in a change of 0.60 in the logarithm, against a bar of 0.30 and 0.50 for predicting no change"}}, "limits": "Three ordered boundaries stand for a polycrystal's. The sites fill independently, so solutes neither attract nor repel one another, beyond their own images 5 to 10 Å away. Whether the solute would dissolve or precipitate isn't tested. A site is set aside if the boundary rebuilds around it and stays so without the solute. In the small cell one grain can slide about 1 Å towards a solute. Such sites are kept, and their number is rough. A solute with no preference comes out near −0.05 eV, since the sites that are counted can make several monolayers. The boundaries in Ti, hcp Co and Au include twins or other boundaries of low energy, since some that are more general rebuild in the potential. r²SCAN in the DFT code gives hcp Co a fault of −75 mJ/m², against a measured 27 (Korner 1983), and magnetises Pd, which is held nonmagnetic here. The causes are unchecked. A solute with spin starts from one state in each cell, and no lower one is sought. In test cells of non-magnetic metals, of which only Cu's had a grain boundary, other starts lowered none by more than 0.13 eV, except Co in Au (0.7 eV). At the twist boundaries of Ti and hcp Co, the k-mesh lacks some of the cell's symmetry along its long axis, which the DFT code may warn of. The effect wasn't measured.", "values": [{"property": "volume that one dissolved atom adds", "value": 2.323, "unit": "Å³"}, {"property": "free energy of segregation to the boundaries", "value": -1.498, "unit": "eV"}, {"property": "segregation energy at the deepest site that was calculated", "value": -2.533, "unit": "eV"}], "free_energy_of_segregation_eV_by_kelvin": {"400": -1.477, "500": -1.483, "600": -1.492, "700": -1.505, "800": -1.52, "900": -1.535}, "report": "Ta is bcc here, with a = 3.305 Å and a bulk modulus of 202 GPa.\nIn the grain, Br (in place of one Ta, 14 neighbours at 2.62–3.65 Å and the next at 4.36) changes the volume by +2.32 Å³, or +13% of one Ta atom's. The learned potential PET-OMat relaxed that cell, and r²SCAN relaxed it further.\nThe energy to move one Br from the grain to each site, without vibrations, so that a negative one attracts it. The learned potential PET-OMat picked and first relaxed these sites, and r²SCAN in the DFT code relaxed them further wherever its forces asked for that. A site's number names a place in that clean boundary, and is the same for every solute in this metal. Its count can take in other sites that are nearly alike.\n  Σ11(332) tilt, clean 1.24 J/m² at 0 K:\n    -1.05 eV, counted as 15.6 sites/nm² (in place of one Ta, 0.2 Å from site 1, with like sites only 3.05 Å apart, 12 neighbours at 2.59–3.42 Å and the next at 4.32)\n    -0.53 eV, counted as 15.6 sites/nm² (in place of one Ta, with the grains slid, 10 neighbours at 2.81–3.36 Å and the next at 3.64)\n  Σ5(310) tilt, clean 1.55 J/m² at 0 K:\n    -2.53 eV, counted as 5.8 sites/nm² (interstitial, with the grains slid, 8 neighbours at 2.54–2.65 Å and the next at 3.40)\n    -1.35 eV, counted as 11.6 sites/nm² (in place of one Ta, 0.6 Å from site 1, with like sites only 2.94 Å apart, 10 neighbours at 2.66–3.57 Å and the next at 3.89), with an unstable mode in the potential\n    -1.28 eV, counted as 11.6 sites/nm² (in place of one Ta, 0.4 Å from site 2, 10 neighbours at 2.61–3.19 Å and the next at 3.58)\n  Σ5(210) tilt, clean 1.50 J/m² at 0 K:\n    -1.52 eV, counted as 4.1 sites/nm² (interstitial, 8 neighbours at 2.57–2.70 Å and the next at 3.15)\n    -1.50 eV, counted as 4.1 sites/nm² (in place of one Ta, with the grains slid, 8 neighbours at 2.66–2.93 Å and the next at 3.52)\n    -1.47 eV, counted as 8.2 sites/nm² (in place of one Ta, 0.4 Å from site 3, with like sites only 2.63 Å apart, 6 neighbours at 2.63–2.83 Å and the next at 3.23)\nTo the three boundaries together, at 650 K and a quarter of a monolayer, the free energy of segregation is -1.50 eV. It would be -1.50 without the vibrations and thermal expansion, which are the learned potential's, on the structures that it relaxed.", "cells": [{"cell": "clean grain", "k_mesh": [4, 4, 4], "energy_eV": -1272872.4726593425, "stress_GPa": [[-0.051, 0.0, -0.0], [0.0, -0.051, 0.0], [-0.0, 0.0, -0.051]], "total_site_moment_bohr_magnetons": 0.0, "start_made_by": "the ideal lattice", "start_angstrom": {"symbols": ["Ta", "Ta", "Ta", "Ta", "Ta", "Ta", "Ta", "Ta", "Ta", "Ta", "Ta", "Ta", "Ta", "Ta", "Ta", "Ta", "Ta", "Ta", "Ta", "Ta", "Ta", "Ta", "Ta", "Ta", "Ta", "Ta", "Ta", "Ta", "Ta", "Ta", "Ta", "Ta", "Ta", "Ta", "Ta", "Ta", "Ta", "Ta", "Ta", "Ta", "Ta", "Ta", "Ta", "Ta", "Ta", "Ta", "Ta", "Ta", "Ta", "Ta", "Ta", "Ta", "Ta", "Ta", "Ta", "Ta", "Ta", "Ta", "Ta", "Ta", "Ta", "Ta", "Ta", "Ta", "Ta", "Ta", "Ta", "Ta", "Ta", "Ta", "Ta", "Ta", "Ta", "Ta", "Ta", "Ta", "Ta", "Ta", "Ta", "Ta", "Ta", "Ta", "Ta", "Ta", "Ta", "Ta", "Ta", "Ta", "Ta", "Ta", "Ta", "Ta", "Ta", "Ta", "Ta", "Ta", "Ta", "Ta", "Ta", "Ta", "Ta", "Ta", "Ta", "Ta", "Ta", "Ta", "Ta", "Ta", "Ta", "Ta", "Ta", "Ta", "Ta", "Ta", "Ta", "Ta", "Ta", "Ta", "Ta", "Ta", "Ta", "Ta", "Ta", "Ta", "Ta", "Ta", "Ta", "Ta"], "cell": [[13.2208, 0.0, 0.0], [0.0, 13.2208, 0.0], [0.0, 0.0, 13.2208]], "positions": [[0.0, 0.0, 0.0], [1.6526, 1.6526, 1.6526], [0.0, 0.0, 3.3052], [1.6526, 1.6526, 4.9578], [0.0, 0.0, 6.6104], [1.6526, 1.6526, 8.263], [0.0, 0.0, 9.9156], [1.6526, 1.6526, 11.5682], [0.0, 3.3052, 0.0], [1.6526, 4.9578, 1.6526], [0.0, 3.3052, 3.3052], [1.6526, 4.9578, 4.9578], [0.0, 3.3052, 6.6104], [1.6526, 4.9578, 8.263], [0.0, 3.3052, 9.9156], [1.6526, 4.9578, 11.5682], [0.0, 6.6104, 0.0], [1.6526, 8.263, 1.6526], [0.0, 6.6104, 3.3052], [1.6526, 8.263, 4.9578], [0.0, 6.6104, 6.6104], [1.6526, 8.263, 8.263], [0.0, 6.6104, 9.9156], [1.6526, 8.263, 11.5682], [0.0, 9.9156, 0.0], [1.6526, 11.5682, 1.6526], [0.0, 9.9156, 3.3052], [1.6526, 11.5682, 4.9578], [0.0, 9.9156, 6.6104], [1.6526, 11.5682, 8.263], [0.0, 9.9156, 9.9156], [1.6526, 11.5682, 11.5682], [3.3052, 0.0, 0.0], [4.9578, 1.6526, 1.6526], [3.3052, 0.0, 3.3052], [4.9578, 1.6526, 4.9578], [3.3052, 0.0, 6.6104], [4.9578, 1.6526, 8.263], [3.3052, 0.0, 9.9156], [4.9578, 1.6526, 11.5682], [3.3052, 3.3052, 0.0], [4.9578, 4.9578, 1.6526], [3.3052, 3.3052, 3.3052], [4.9578, 4.9578, 4.9578], [3.3052, 3.3052, 6.6104], [4.9578, 4.9578, 8.263], [3.3052, 3.3052, 9.9156], [4.9578, 4.9578, 11.5682], [3.3052, 6.6104, 0.0], [4.9578, 8.263, 1.6526], [3.3052, 6.6104, 3.3052], [4.9578, 8.263, 4.9578], [3.3052, 6.6104, 6.6104], [4.9578, 8.263, 8.263], [3.3052, 6.6104, 9.9156], [4.9578, 8.263, 11.5682], [3.3052, 9.9156, 0.0], [4.9578, 11.5682, 1.6526], [3.3052, 9.9156, 3.3052], [4.9578, 11.5682, 4.9578], [3.3052, 9.9156, 6.6104], [4.9578, 11.5682, 8.263], [3.3052, 9.9156, 9.9156], [4.9578, 11.5682, 11.5682], [6.6104, 0.0, 0.0], [8.263, 1.6526, 1.6526], [6.6104, 0.0, 3.3052], [8.263, 1.6526, 4.9578], [6.6104, 0.0, 6.6104], [8.263, 1.6526, 8.263], [6.6104, 0.0, 9.9156], [8.263, 1.6526, 11.5682], [6.6104, 3.3052, 0.0], [8.263, 4.9578, 1.6526], [6.6104, 3.3052, 3.3052], [8.263, 4.9578, 4.9578], [6.6104, 3.3052, 6.6104], [8.263, 4.9578, 8.263], [6.6104, 3.3052, 9.9156], [8.263, 4.9578, 11.5682], [6.6104, 6.6104, 0.0], [8.263, 8.263, 1.6526], [6.6104, 6.6104, 3.3052], [8.263, 8.263, 4.9578], [6.6104, 6.6104, 6.6104], [8.263, 8.263, 8.263], [6.6104, 6.6104, 9.9156], [8.263, 8.263, 11.5682], [6.6104, 9.9156, 0.0], [8.263, 11.5682, 1.6526], [6.6104, 9.9156, 3.3052], [8.263, 11.5682, 4.9578], [6.6104, 9.9156, 6.6104], [8.263, 11.5682, 8.263], [6.6104, 9.9156, 9.9156], [8.263, 11.5682, 11.5682], [9.9156, 0.0, 0.0], [11.5682, 1.6526, 1.6526], [9.9156, 0.0, 3.3052], [11.5682, 1.6526, 4.9578], [9.9156, 0.0, 6.6104], [11.5682, 1.6526, 8.263], [9.9156, 0.0, 9.9156], [11.5682, 1.6526, 11.5682], [9.9156, 3.3052, 0.0], [11.5682, 4.9578, 1.6526], [9.9156, 3.3052, 3.3052], [11.5682, 4.9578, 4.9578], [9.9156, 3.3052, 6.6104], [11.5682, 4.9578, 8.263], [9.9156, 3.3052, 9.9156], [11.5682, 4.9578, 11.5682], [9.9156, 6.6104, 0.0], [11.5682, 8.263, 1.6526], [9.9156, 6.6104, 3.3052], [11.5682, 8.263, 4.9578], [9.9156, 6.6104, 6.6104], [11.5682, 8.263, 8.263], [9.9156, 6.6104, 9.9156], [11.5682, 8.263, 11.5682], [9.9156, 9.9156, 0.0], [11.5682, 11.5682, 1.6526], [9.9156, 9.9156, 3.3052], [11.5682, 11.5682, 4.9578], [9.9156, 9.9156, 6.6104], [11.5682, 11.5682, 8.263], [9.9156, 9.9156, 9.9156], [11.5682, 11.5682, 11.5682]]}, "relaxed_by_dft_angstrom": {"symbols": ["Ta", "Ta", "Ta", "Ta", "Ta", "Ta", "Ta", "Ta", "Ta", "Ta", "Ta", "Ta", "Ta", "Ta", "Ta", "Ta", "Ta", "Ta", "Ta", "Ta", "Ta", "Ta", "Ta", "Ta", "Ta", "Ta", "Ta", "Ta", "Ta", "Ta", "Ta", "Ta", "Ta", "Ta", "Ta", "Ta", "Ta", "Ta", "Ta", "Ta", "Ta", "Ta", "Ta", "Ta", "Ta", "Ta", "Ta", "Ta", "Ta", "Ta", "Ta", "Ta", "Ta", "Ta", "Ta", "Ta", "Ta", "Ta", "Ta", "Ta", "Ta", "Ta", "Ta", "Ta", "Ta", "Ta", "Ta", "Ta", "Ta", "Ta", "Ta", "Ta", "Ta", "Ta", "Ta", "Ta", "Ta", "Ta", "Ta", "Ta", "Ta", "Ta", "Ta", "Ta", "Ta", "Ta", "Ta", "Ta", "Ta", "Ta", "Ta", "Ta", "Ta", "Ta", "Ta", "Ta", "Ta", "Ta", "Ta", "Ta", "Ta", "Ta", "Ta", "Ta", "Ta", "Ta", "Ta", "Ta", "Ta", "Ta", "Ta", "Ta", "Ta", "Ta", "Ta", "Ta", "Ta", "Ta", "Ta", "Ta", "Ta", "Ta", "Ta", "Ta", "Ta", "Ta", "Ta", "Ta"], "cell": [[13.2208, 0.0, 0.0], [0.0, 13.2208, 0.0], [0.0, 0.0, 13.2208]], "positions": [[-0.0, -0.0, -0.0], [1.6526, 1.6526, 1.6526], [-0.0, -0.0, 3.3052], [1.6526, 1.6526, 4.9578], [-0.0, -0.0, 6.6104], [1.6526, 1.6526, 8.263], [-0.0, -0.0, 9.9156], [1.6526, 1.6526, 11.5682], [-0.0, 3.3052, -0.0], [1.6526, 4.9578, 1.6526], [-0.0, 3.3052, 3.3052], [1.6526, 4.9578, 4.9578], [-0.0, 3.3052, 6.6104], [1.6526, 4.9578, 8.263], [-0.0, 3.3052, 9.9156], [1.6526, 4.9578, 11.5682], [-0.0, 6.6104, -0.0], [1.6526, 8.263, 1.6526], [-0.0, 6.6104, 3.3052], [1.6526, 8.263, 4.9578], [-0.0, 6.6104, 6.6104], [1.6526, 8.263, 8.263], [-0.0, 6.6104, 9.9156], [1.6526, 8.263, 11.5682], [-0.0, 9.9156, -0.0], [1.6526, 11.5682, 1.6526], [-0.0, 9.9156, 3.3052], [1.6526, 11.5682, 4.9578], [-0.0, 9.9156, 6.6104], [1.6526, 11.5682, 8.263], [-0.0, 9.9156, 9.9156], [1.6526, 11.5682, 11.5682], [3.3052, -0.0, -0.0], [4.9578, 1.6526, 1.6526], [3.3052, -0.0, 3.3052], [4.9578, 1.6526, 4.9578], [3.3052, -0.0, 6.6104], [4.9578, 1.6526, 8.263], [3.3052, -0.0, 9.9156], [4.9578, 1.6526, 11.5682], [3.3052, 3.3052, -0.0], [4.9578, 4.9578, 1.6526], [3.3052, 3.3052, 3.3052], [4.9578, 4.9578, 4.9578], [3.3052, 3.3052, 6.6104], [4.9578, 4.9578, 8.263], [3.3052, 3.3052, 9.9156], [4.9578, 4.9578, 11.5682], [3.3052, 6.6104, -0.0], [4.9578, 8.263, 1.6526], [3.3052, 6.6104, 3.3052], [4.9578, 8.263, 4.9578], [3.3052, 6.6104, 6.6104], [4.9578, 8.263, 8.263], [3.3052, 6.6104, 9.9156], [4.9578, 8.263, 11.5682], [3.3052, 9.9156, -0.0], [4.9578, 11.5682, 1.6526], [3.3052, 9.9156, 3.3052], [4.9578, 11.5682, 4.9578], [3.3052, 9.9156, 6.6104], [4.9578, 11.5682, 8.263], [3.3052, 9.9156, 9.9156], [4.9578, 11.5682, 11.5682], [6.6104, -0.0, -0.0], [8.263, 1.6526, 1.6526], [6.6104, -0.0, 3.3052], [8.263, 1.6526, 4.9578], [6.6104, -0.0, 6.6104], [8.263, 1.6526, 8.263], [6.6104, -0.0, 9.9156], [8.263, 1.6526, 11.5682], [6.6104, 3.3052, -0.0], [8.263, 4.9578, 1.6526], [6.6104, 3.3052, 3.3052], [8.263, 4.9578, 4.9578], [6.6104, 3.3052, 6.6104], [8.263, 4.9578, 8.263], [6.6104, 3.3052, 9.9156], [8.263, 4.9578, 11.5682], [6.6104, 6.6104, -0.0], [8.263, 8.263, 1.6526], [6.6104, 6.6104, 3.3052], [8.263, 8.263, 4.9578], [6.6104, 6.6104, 6.6104], [8.263, 8.263, 8.263], [6.6104, 6.6104, 9.9156], [8.263, 8.263, 11.5682], [6.6104, 9.9156, -0.0], [8.263, 11.5682, 1.6526], [6.6104, 9.9156, 3.3052], [8.263, 11.5682, 4.9578], [6.6104, 9.9156, 6.6104], [8.263, 11.5682, 8.263], [6.6104, 9.9156, 9.9156], [8.263, 11.5682, 11.5682], [9.9156, -0.0, -0.0], [11.5682, 1.6526, 1.6526], [9.9156, -0.0, 3.3052], [11.5682, 1.6526, 4.9578], [9.9156, -0.0, 6.6104], [11.5682, 1.6526, 8.263], [9.9156, -0.0, 9.9156], [11.5682, 1.6526, 11.5682], [9.9156, 3.3052, -0.0], [11.5682, 4.9578, 1.6526], [9.9156, 3.3052, 3.3052], [11.5682, 4.9578, 4.9578], [9.9156, 3.3052, 6.6104], [11.5682, 4.9578, 8.263], [9.9156, 3.3052, 9.9156], [11.5682, 4.9578, 11.5682], [9.9156, 6.6104, -0.0], [11.5682, 8.263, 1.6526], [9.9156, 6.6104, 3.3052], [11.5682, 8.263, 4.9578], [9.9156, 6.6104, 6.6104], [11.5682, 8.263, 8.263], [9.9156, 6.6104, 9.9156], [11.5682, 8.263, 11.5682], [9.9156, 9.9156, -0.0], [11.5682, 11.5682, 1.6526], [9.9156, 9.9156, 3.3052], [11.5682, 11.5682, 4.9578], [9.9156, 9.9156, 6.6104], [11.5682, 11.5682, 8.263], [9.9156, 9.9156, 9.9156], [11.5682, 11.5682, 11.5682]]}}, {"cell": "grain with one Br", "site": "in place of one Ta, 14 neighbours at 2.62–3.65 Å and the next at 4.36", "energy_from_the_grain_eV": 0.0, "k_mesh": [4, 4, 4], "energy_eV": -1265718.727396639, "stress_GPa": [[-0.2544, 0.0919, -0.0919], [0.0919, -0.2544, 0.0919], [-0.0919, 0.0919, -0.2544]], "total_site_moment_bohr_magnetons": 0.0, "start_made_by": "relaxation in the learned potential PET-OMat", "start_angstrom": {"symbols": ["Br", "Ta", "Ta", "Ta", "Ta", "Ta", "Ta", "Ta", "Ta", "Ta", "Ta", "Ta", "Ta", "Ta", "Ta", "Ta", "Ta", "Ta", "Ta", "Ta", "Ta", "Ta", "Ta", "Ta", "Ta", "Ta", "Ta", "Ta", "Ta", "Ta", "Ta", "Ta", "Ta", "Ta", "Ta", "Ta", "Ta", "Ta", "Ta", "Ta", "Ta", "Ta", "Ta", "Ta", "Ta", "Ta", "Ta", "Ta", "Ta", "Ta", "Ta", "Ta", "Ta", "Ta", "Ta", "Ta", "Ta", "Ta", "Ta", "Ta", "Ta", "Ta", "Ta", "Ta", "Ta", "Ta", "Ta", "Ta", "Ta", "Ta", "Ta", "Ta", "Ta", "Ta", "Ta", "Ta", "Ta", "Ta", "Ta", "Ta", "Ta", "Ta", "Ta", "Ta", "Ta", "Ta", "Ta", "Ta", "Ta", "Ta", "Ta", "Ta", "Ta", "Ta", "Ta", "Ta", "Ta", "Ta", "Ta", "Ta", "Ta", "Ta", "Ta", "Ta", "Ta", "Ta", "Ta", "Ta", "Ta", "Ta", "Ta", "Ta", "Ta", "Ta", "Ta", "Ta", "Ta", "Ta", "Ta", "Ta", "Ta", "Ta", "Ta", "Ta", "Ta", "Ta", "Ta", "Ta"], "cell": [[13.2208, 0.0, 0.0], [0.0, 13.2208, 0.0], [0.0, 0.0, 13.2208]], "positions": [[0.174552, -0.17274, 0.178647], [1.681165, 1.699707, 1.685261], [0.002262, -0.00045, 3.348075], [1.650243, 1.652481, 4.953952], [-0.003556, 0.005368, 6.607436], [1.650039, 1.659659, 8.264717], [-0.011735, 0.013547, 9.851234], [1.644144, 1.682546, 11.544161], [-0.011735, 3.375473, -0.007639], [1.654158, 4.960858, 1.658254], [-0.002683, 3.299075, 3.290371], [1.648334, 4.958329, 4.963133], [-0.002098, 3.306472, 6.606575], [1.647619, 4.962474, 8.264233], [-0.004933, 3.304037, 9.922671], [1.650039, 4.961991, 11.567048], [-0.003556, 6.619272, 0.00054], [1.657566, 8.263451, 1.661662], [0.001001, 6.612258, 3.308274], [1.650414, 8.254708, 4.972], [-0.000556, 6.611626, 6.615082], [1.648334, 8.263575, 8.268378], [-0.002098, 6.620133, 9.920235], [1.650243, 8.272755, 11.574227], [0.002262, 9.878632, 0.006358], [1.734089, 11.488523, 1.738185], [0.000632, 9.91334, 3.313368], [1.657566, 11.565046, 4.963257], [0.001001, 9.918433, 6.61445], [1.654158, 11.568454, 8.26585], [-0.002683, 9.936337, 9.927633], [1.681165, 11.541447, 11.527001], [3.34398, -0.00045, 0.006358], [4.949857, 1.652481, 1.654339], [3.309272, 0.00118, 3.313368], [4.960062, 1.649629, 4.964157], [3.304179, 0.000811, 6.61445], [4.953329, 1.650733, 8.267327], [3.286275, 0.004496, 9.927633], [4.943223, 1.652336, 11.574371], [3.286275, 3.299075, 0.001412], [4.959037, 4.958329, 1.65243], [3.307969, 3.311478, 3.312064], [4.957554, 4.953406, 4.961649], [3.30023, 3.302486, 6.61425], [4.952963, 4.955679, 8.271028], [3.295932, 3.306519, 9.920188], [4.953329, 4.959381, 11.575975], [3.304179, 6.612258, 0.005097], [4.967904, 8.254708, 1.654509], [3.305505, 6.605106, 3.3096], [4.964171, 8.258441, 4.968266], [3.307612, 6.608079, 6.618629], [4.957554, 8.265058, 8.273302], [3.30023, 6.612458, 9.924222], [4.960062, 8.26255, 11.577079], [3.309272, 9.91334, 0.004728], [4.959162, 11.565046, 1.661662], [3.332611, 9.890001, 3.336707], [4.967904, 11.572198, 4.972], [3.305505, 9.917108, 6.621602], [4.959037, 11.574278, 8.268378], [3.307969, 9.914644, 9.915229], [4.949857, 11.572369, 11.574227], [6.603341, 0.005368, 0.00054], [8.260622, 1.659659, 1.654134], [6.610355, 0.000811, 3.308274], [8.263231, 1.650733, 4.957424], [6.610987, 0.002369, 6.615082], [8.257204, 1.65379, 8.261299], [6.602479, 0.00391, 9.920235], [8.257795, 1.662664, 11.564044], [6.602479, 3.306472, 0.001998], [8.260138, 4.962474, 1.651714], [6.610154, 3.302486, 3.304326], [8.266933, 4.955679, 4.957059], [6.609508, 3.308417, 6.613604], [8.26349, 4.959122, 8.267586], [6.602104, 3.305223, 9.921484], [8.257204, 4.965408, 11.572918], [6.610987, 6.611626, 0.003539], [8.264283, 8.263575, 1.65243], [6.614533, 6.608079, 3.311708], [8.269207, 8.265058, 4.961649], [6.613741, 6.608872, 6.617836], [8.266933, 8.269649, 8.271028], [6.609508, 6.613104, 9.918291], [8.263231, 8.269284, 11.575975], [6.610355, 9.918433, 0.005097], [8.261754, 11.568454, 1.658254], [6.617506, 9.917108, 3.3096], [8.264283, 11.574278, 4.963133], [6.614533, 9.915, 6.618629], [8.260138, 11.574993, 8.264233], [6.610154, 9.922382, 9.924222], [8.260622, 11.572573, 11.567048], [9.847139, 0.013547, -0.007639], [11.540066, 1.682546, 1.64824], [9.923538, 0.004496, 3.290371], [11.570276, 1.652336, 4.947319], [9.91614, 0.00391, 6.606575], [11.559948, 1.662664, 8.261891], [9.918575, 0.006746, 9.922671], [11.535199, 1.687413, 11.539295], [9.918575, 3.304037, -0.000838], [11.562953, 4.961991, 1.654134], [9.916093, 3.306519, 3.300028], [11.571879, 4.959381, 4.957424], [9.917389, 3.305223, 6.6062], [11.568822, 4.965408, 8.261299], [9.909571, 3.313042, 9.913666], [11.559948, 4.964817, 11.564044], [9.91614, 6.620133, 0.001998], [11.570131, 8.272755, 1.654339], [9.920126, 6.612458, 3.304326], [11.572983, 8.26255, 4.964157], [9.914196, 6.613104, 6.613604], [11.571879, 8.269284, 8.267327], [9.917389, 6.620508, 9.921484], [11.570276, 8.279389, 11.574371], [9.923538, 9.936337, 0.001412], [11.522906, 11.541447, 1.685261], [9.911134, 9.914644, 3.312064], [11.570131, 11.572369, 4.953952], [9.920126, 9.922382, 6.61425], [11.562953, 11.572573, 8.264717], [9.916093, 9.92668, 9.920188], [11.540066, 11.578468, 11.544161]]}, "relaxed_by_dft_angstrom": {"symbols": ["Br", "Ta", "Ta", "Ta", "Ta", "Ta", "Ta", "Ta", "Ta", "Ta", "Ta", "Ta", "Ta", "Ta", "Ta", "Ta", "Ta", "Ta", "Ta", "Ta", "Ta", "Ta", "Ta", "Ta", "Ta", "Ta", "Ta", "Ta", "Ta", "Ta", "Ta", "Ta", "Ta", "Ta", "Ta", "Ta", "Ta", "Ta", "Ta", "Ta", "Ta", "Ta", "Ta", "Ta", "Ta", "Ta", "Ta", "Ta", "Ta", "Ta", "Ta", "Ta", "Ta", "Ta", "Ta", "Ta", "Ta", "Ta", "Ta", "Ta", "Ta", "Ta", "Ta", "Ta", "Ta", "Ta", "Ta", "Ta", "Ta", "Ta", "Ta", "Ta", "Ta", "Ta", "Ta", "Ta", "Ta", "Ta", "Ta", "Ta", "Ta", "Ta", "Ta", "Ta", "Ta", "Ta", "Ta", "Ta", "Ta", "Ta", "Ta", "Ta", "Ta", "Ta", "Ta", "Ta", "Ta", "Ta", "Ta", "Ta", "Ta", "Ta", "Ta", "Ta", "Ta", "Ta", "Ta", "Ta", "Ta", "Ta", "Ta", "Ta", "Ta", "Ta", "Ta", "Ta", "Ta", "Ta", "Ta", "Ta", "Ta", "Ta", "Ta", "Ta", "Ta", "Ta", "Ta", "Ta"], "cell": [[13.2208, 0.0, 0.0], [0.0, 13.2208, 0.0], [0.0, 0.0, 13.2208]], "positions": [[0.233498, -0.231686, 0.237594], [1.669398, 1.696442, 1.673493], [0.005727, -0.003915, 3.35363], [1.650637, 1.65665, 4.954228], [-0.007875, 0.009687, 6.604694], [1.65084, 1.666495, 8.259788], [-0.013351, 0.015163, 9.826814], [1.6159, 1.664703, 11.562004], [-0.013351, 3.399893, -0.009256], [1.655437, 4.969478, 1.659533], [-0.002836, 3.298255, 3.280099], [1.647033, 4.954082, 4.960971], [-0.003628, 3.304869, 6.605362], [1.646788, 4.957473, 8.269235], [-0.006788, 3.299169, 9.927539], [1.65084, 4.96692, 11.560212], [-0.007875, 6.622013, -0.00378], [1.660572, 8.254919, 1.664668], [-0.001858, 6.611646, 3.307239], [1.6496, 8.254205, 4.972502], [0.002249, 6.609659, 6.617049], [1.647033, 8.265737, 8.272626], [-0.003628, 6.621346, 9.921838], [1.650637, 8.27248, 11.570058], [0.005727, 9.873078, 0.009823], [1.746586, 11.476027, 1.750681], [0.00152, 9.909369, 3.317339], [1.660572, 11.56204, 4.971788], [-0.001858, 9.919469, 6.615061], [1.655437, 11.567175, 8.25723], [-0.002836, 9.946609, 9.928453], [1.669398, 11.553215, 11.530266], [3.349534, -0.003915, 0.009823], [4.950132, 1.65665, 1.654733], [3.313244, 0.000292, 3.317339], [4.960813, 1.649122, 4.964909], [3.303143, 0.00367, 6.615061], [4.951754, 1.649539, 8.269252], [3.276004, 0.004648, 9.928453], [4.940944, 1.655445, 11.571262], [3.276004, 3.298255, 0.00126], [4.956875, 4.954082, 1.651129], [3.309882, 3.316253, 3.313977], [4.956116, 4.955425, 4.960212], [3.298163, 3.297849, 6.614011], [4.951926, 4.956846, 8.269862], [3.292722, 3.3072, 9.919508], [4.951754, 4.957455, 11.577169], [3.303143, 6.611646, 0.002238], [4.968407, 8.254205, 1.653696], [3.301077, 6.603711, 3.305173], [4.966067, 8.256545, 4.970162], [3.310348, 6.605647, 6.621061], [4.956116, 8.266496, 8.271283], [3.298163, 6.612696, 9.928858], [4.960813, 8.261799, 11.577586], [3.313244, 9.909369, 0.005616], [4.967693, 11.56204, 1.664668], [3.342408, 9.880204, 3.346503], [4.968407, 11.573012, 4.972502], [3.301077, 9.921535, 6.622996], [4.956875, 11.575579, 8.272626], [3.309882, 9.912731, 9.910455], [4.950132, 11.571975, 11.570058], [6.600599, 0.009687, -0.00378], [8.255692, 1.666495, 1.654936], [6.610966, 0.00367, 3.307239], [8.265157, 1.649539, 4.955849], [6.612954, -0.000437, 6.617049], [8.258285, 1.655053, 8.262381], [6.601267, 0.00544, 9.921838], [8.250936, 1.670452, 11.556256], [6.601267, 3.304869, 0.000468], [8.265139, 4.957473, 1.650883], [6.609916, 3.297849, 3.302259], [8.265766, 4.956846, 4.956021], [6.609105, 3.315001, 6.6132], [8.261774, 4.960838, 8.26587], [6.599519, 3.304619, 9.922089], [8.258285, 4.964327, 11.571654], [6.612954, 6.609659, 0.006345], [8.26853, 8.265737, 1.651129], [6.616965, 6.605647, 3.314443], [8.267188, 8.266496, 4.960212], [6.61204, 6.610572, 6.616136], [8.265766, 8.270686, 8.269862], [6.609105, 6.613507, 9.911707], [8.265157, 8.270858, 11.577169], [6.610966, 9.919469, 0.002238], [8.253135, 11.567175, 1.659533], [6.618901, 9.921535, 3.305173], [8.26853, 11.575579, 4.960971], [6.616965, 9.912264, 6.621061], [8.265139, 11.575824, 8.269235], [6.609916, 9.924449, 9.928858], [8.255692, 11.571772, 11.560212], [9.822719, 0.015163, -0.009256], [11.557909, 1.664703, 1.619996], [9.924357, 0.004648, 3.280099], [11.567167, 1.655445, 4.94504], [9.917743, 0.00544, 6.605362], [11.55216, 1.670452, 8.255031], [9.923443, 0.0086, 9.927539], [11.551902, 1.67071, 11.555998], [9.923443, 3.299169, -0.002692], [11.556117, 4.96692, 1.654936], [9.915412, 3.3072, 3.296818], [11.573073, 4.957455, 4.955849], [9.917993, 3.304619, 6.603614], [11.567559, 4.964327, 8.262381], [9.909325, 3.313288, 9.91342], [11.55216, 4.971676, 11.556256], [9.917743, 6.621346, 0.000468], [11.565963, 8.27248, 1.654733], [9.924763, 6.612696, 3.302259], [11.573491, 8.261799, 4.964909], [9.907612, 6.613507, 6.6132], [11.573073, 8.270858, 8.269252], [9.917993, 6.623094, 9.922089], [11.567167, 8.281668, 11.571262], [9.924357, 9.946609, 0.00126], [11.526171, 11.553215, 1.673493], [9.906359, 9.912731, 3.313977], [11.565963, 11.571975, 4.954228], [9.924763, 9.924449, 6.614011], [11.556117, 11.571772, 8.259788], [9.915412, 9.92989, 9.919508], [11.557909, 11.606712, 11.562004]]}}, {"cell": "clean Σ11(332) tilt boundary", "k_mesh": [4, 6, 1], "energy_eV": -795537.3763485311, "stress_GPa": [[-1.1712, 0.0, -0.0], [0.0, -0.2354, -0.0], [-0.0, -0.0, 0.5971]], "total_site_moment_bohr_magnetons": 0.0, "start_made_by": "relaxation in the learned potential PET-OMat", "start_angstrom": {"symbols": ["Ta", "Ta", "Ta", "Ta", "Ta", "Ta", "Ta", "Ta", "Ta", "Ta", "Ta", "Ta", "Ta", "Ta", "Ta", "Ta", "Ta", "Ta", "Ta", "Ta", "Ta", "Ta", "Ta", "Ta", "Ta", "Ta", "Ta", "Ta", "Ta", "Ta", "Ta", "Ta", "Ta", "Ta", "Ta", "Ta", "Ta", "Ta", "Ta", "Ta", "Ta", "Ta", "Ta", "Ta", "Ta", "Ta", "Ta", "Ta", "Ta", "Ta", "Ta", "Ta", "Ta", "Ta", "Ta", "Ta", "Ta", "Ta", "Ta", "Ta", "Ta", "Ta", "Ta", "Ta", "Ta", "Ta", "Ta", "Ta", "Ta", "Ta", "Ta", "Ta", "Ta", "Ta", "Ta", "Ta", "Ta", "Ta", "Ta", "Ta"], "cell": [[9.348517, -0.0, 0.0], [0.0, 5.481054, 0.0], [0.0, 0.0, 28.438871]], "positions": [[5.85317, 3.288017, 21.998238], [8.190299, 1.697845, 22.157247], [5.85317, 0.303761, 23.309575], [8.190299, 4.204985, 23.75922], [5.85317, 2.772866, 24.645534], [8.190299, 1.244891, 25.220324], [5.85317, 5.255271, 26.006333], [8.190299, 3.755041, 26.669525], [5.85317, 2.259734, 27.398179], [8.190299, 0.774273, 28.089296], [1.178911, 4.753083, 0.368578], [3.51604, 3.267622, 1.059695], [1.178911, 1.772315, 1.788349], [3.51604, 0.272085, 2.45154], [1.178911, 4.282465, 3.23755], [3.51604, 2.75449, 3.81234], [1.178911, 1.322371, 4.698653], [3.51604, 5.223596, 5.148298], [1.178911, 3.829511, 6.300626], [3.51604, 2.239339, 6.459635], [5.85317, 0.54749, 20.679071], [3.51604, 4.438372, 20.520062], [5.85317, 3.044288, 19.367734], [3.51604, 1.464458, 18.918089], [5.85317, 0.032339, 18.031776], [3.51604, 3.985418, 17.456985], [5.85317, 2.514744, 16.670976], [3.51604, 1.014514, 16.007784], [5.85317, 5.000261, 15.27913], [3.51604, 3.5148, 14.588013], [5.85317, 2.012556, 13.86986], [3.51604, 0.527095, 13.178743], [5.85317, 4.512842, 12.450089], [3.51604, 3.012612, 11.786898], [5.85317, 1.541938, 11.000888], [3.51604, 5.495017, 10.426098], [5.85317, 4.062898, 9.539785], [3.51604, 2.483068, 9.09014], [5.85317, 1.088984, 7.937812], [3.51604, 4.979866, 7.778803], [1.178911, 3.288017, 21.998238], [3.51604, 1.697845, 22.157247], [1.178911, 0.303761, 23.309575], [3.51604, 4.204985, 23.75922], [1.178911, 2.772866, 24.645534], [3.51604, 1.244891, 25.220324], [1.178911, 5.255271, 26.006333], [3.51604, 3.755041, 26.669525], [1.178911, 2.259734, 27.398179], [3.51604, 0.774273, 28.089296], [5.85317, 4.753083, 0.368578], [8.190299, 3.267622, 1.059695], [5.85317, 1.772315, 1.788349], [8.190299, 0.272085, 2.45154], [5.85317, 4.282465, 3.23755], [8.190299, 2.75449, 3.81234], [5.85317, 1.322371, 4.698653], [8.190299, 5.223596, 5.148298], [5.85317, 3.829511, 6.300626], [8.190299, 2.239339, 6.459635], [1.178911, 0.54749, 20.679071], [8.190299, 4.438372, 20.520062], [1.178911, 3.044288, 19.367734], [8.190299, 1.464458, 18.918089], [1.178911, 0.032339, 18.031776], [8.190299, 3.985418, 17.456985], [1.178911, 2.514744, 16.670976], [8.190299, 1.014514, 16.007784], [1.178911, 5.000261, 15.27913], [8.190299, 3.5148, 14.588013], [1.178911, 2.012556, 13.86986], [8.190299, 0.527095, 13.178743], [1.178911, 4.512842, 12.450089], [8.190299, 3.012612, 11.786898], [1.178911, 1.541938, 11.000888], [8.190299, 5.495017, 10.426098], [1.178911, 4.062898, 9.539785], [8.190299, 2.483068, 9.09014], [1.178911, 1.088984, 7.937812], [8.190299, 4.979866, 7.778803]]}, "relaxed_by_dft_angstrom": {"symbols": ["Ta", "Ta", "Ta", "Ta", "Ta", "Ta", "Ta", "Ta", "Ta", "Ta", "Ta", "Ta", "Ta", "Ta", "Ta", "Ta", "Ta", "Ta", "Ta", "Ta", "Ta", "Ta", "Ta", "Ta", "Ta", "Ta", "Ta", "Ta", "Ta", "Ta", "Ta", "Ta", "Ta", "Ta", "Ta", "Ta", "Ta", "Ta", "Ta", "Ta", "Ta", "Ta", "Ta", "Ta", "Ta", "Ta", "Ta", "Ta", "Ta", "Ta", "Ta", "Ta", "Ta", "Ta", "Ta", "Ta", "Ta", "Ta", "Ta", "Ta", "Ta", "Ta", "Ta", "Ta", "Ta", "Ta", "Ta", "Ta", "Ta", "Ta", "Ta", "Ta", "Ta", "Ta", "Ta", "Ta", "Ta", "Ta", "Ta", "Ta"], "cell": [[9.348517, 0.0, 0.0], [0.0, 5.481054, 0.0], [0.0, 0.0, 28.438871]], "positions": [[5.85317, 3.276907, 22.007312], [8.190299, 1.690925, 22.125969], [5.85317, 0.286751, 23.280063], [8.190299, 4.209502, 23.778379], [5.85317, 2.76092, 24.634595], [8.190299, 1.24872, 25.24678], [5.85317, 5.25203, 25.992654], [8.190299, 3.761861, 26.69059], [5.85317, 2.259478, 27.392755], [8.190299, 0.776285, 28.102519], [1.178911, 4.751072, 0.355355], [3.51604, 3.267878, 1.065118], [1.178911, 1.765496, 1.767283], [3.51604, 0.275326, 2.46522], [1.178911, 4.278636, 3.211094], [3.51604, 2.766436, 3.823278], [1.178911, 1.317854, 4.679494], [3.51604, 5.240605, 5.17781], [1.178911, 3.836431, 6.331905], [3.51604, 2.250449, 6.450561], [5.85317, 0.53638, 20.669997], [3.51604, 4.431452, 20.55134], [5.85317, 3.027278, 19.397246], [3.51604, 1.468975, 18.89893], [5.85317, 0.020393, 18.042714], [3.51604, 3.989247, 17.430529], [5.85317, 2.511503, 16.684655], [3.51604, 1.021334, 15.986719], [5.85317, 5.000005, 15.284554], [3.51604, 3.516812, 14.57479], [5.85317, 2.010545, 13.883083], [3.51604, 0.527351, 13.17332], [5.85317, 4.506023, 12.471155], [3.51604, 3.015853, 11.773218], [5.85317, 1.538109, 11.027344], [3.51604, 5.506963, 10.41516], [5.85317, 4.058381, 9.558944], [3.51604, 2.500078, 9.060628], [5.85317, 1.095904, 7.906533], [3.51604, 4.990976, 7.787877], [1.178911, 3.276907, 22.007312], [3.51604, 1.690925, 22.125969], [1.178911, 0.286751, 23.280063], [3.51604, 4.209502, 23.778379], [1.178911, 2.76092, 24.634595], [3.51604, 1.24872, 25.24678], [1.178911, 5.25203, 25.992654], [3.51604, 3.761861, 26.69059], [1.178911, 2.259478, 27.392755], [3.51604, 0.776285, 28.102519], [5.85317, 4.751072, 0.355355], [8.190299, 3.267878, 1.065118], [5.85317, 1.765496, 1.767283], [8.190299, 0.275326, 2.46522], [5.85317, 4.278636, 3.211094], [8.190299, 2.766436, 3.823278], [5.85317, 1.317854, 4.679494], [8.190299, 5.240605, 5.17781], [5.85317, 3.836431, 6.331905], [8.190299, 2.250449, 6.450561], [1.178911, 0.53638, 20.669997], [8.190299, 4.431452, 20.55134], [1.178911, 3.027278, 19.397246], [8.190299, 1.468975, 18.89893], [1.178911, 0.020393, 18.042714], [8.190299, 3.989247, 17.430529], [1.178911, 2.511503, 16.684655], [8.190299, 1.021334, 15.986719], [1.178911, 5.000005, 15.284554], [8.190299, 3.516812, 14.57479], [1.178911, 2.010545, 13.883083], [8.190299, 0.527351, 13.17332], [1.178911, 4.506023, 12.471155], [8.190299, 3.015853, 11.773218], [1.178911, 1.538109, 11.027344], [8.190299, 5.506963, 10.41516], [1.178911, 4.058381, 9.558944], [8.190299, 2.500078, 9.060628], [1.178911, 1.095904, 7.906533], [8.190299, 4.990976, 7.787877]]}}, {"cell": "Σ11(332) tilt boundary with one Br", "site": "in place of one Ta, 0.2 Å from site 1, with like sites only 3.05 Å apart, 12 neighbours at 2.59–3.42 Å and the next at 4.32", "energy_from_the_grain_eV": -1.048, "k_mesh": [4, 6, 1], "energy_eV": -788384.677269993, "stress_GPa": [[-0.8353, -0.001, -0.0058], [-0.001, -0.3916, -0.1932], [-0.0058, -0.1932, 1.0313]], "total_site_moment_bohr_magnetons": 0.0, "start_made_by": "relaxation in the learned potential PET-OMat", "start_angstrom": {"symbols": ["Ta", "Ta", "Ta", "Ta", "Ta", "Ta", "Ta", "Ta", "Ta", "Ta", "Ta", "Ta", "Ta", "Ta", "Ta", "Ta", "Ta", "Ta", "Ta", "Ta", "Ta", "Ta", "Ta", "Ta", "Ta", "Ta", "Ta", "Ta", "Ta", "Ta", "Ta", "Ta", "Ta", "Ta", "Ta", "Ta", "Ta", "Ta", "Ta", "Ta", "Ta", "Ta", "Ta", "Ta", "Ta", "Ta", "Ta", "Ta", "Ta", "Ta", "Ta", "Ta", "Ta", "Ta", "Ta", "Ta", "Ta", "Ta", "Ta", "Br", "Ta", "Ta", "Ta", "Ta", "Ta", "Ta", "Ta", "Ta", "Ta", "Ta", "Ta", "Ta", "Ta", "Ta", "Ta", "Ta", "Ta", "Ta", "Ta", "Ta"], "cell": [[9.348517, 0.0, 0.0], [0.0, 5.481054, 0.0], [0.0, 0.0, 28.438871]], "positions": [[5.85214, 3.249621, 21.994424], [8.190212, 1.661335, 22.173612], [5.853732, 0.243695, 23.266178], [8.190033, 4.172487, 23.798571], [5.851711, 2.716437, 24.629474], [8.189091, 1.211617, 25.260839], [5.851684, 5.207573, 25.991829], [8.188314, 3.719668, 26.703916], [5.850503, 2.213377, 27.398599], [8.188232, 0.731081, 28.108738], [1.179908, 4.706501, 0.364521], [3.51417, 3.212279, 1.066084], [1.17496, 1.723569, 1.771643], [3.515126, 0.21181, 2.468246], [1.155094, 4.213714, 3.239252], [3.516682, 2.692726, 3.817015], [1.219736, 1.238421, 4.66834], [3.520452, 5.189817, 5.179347], [1.168959, 3.822779, 6.407224], [3.528383, 2.282639, 6.437833], [5.853488, 0.570933, 20.653069], [3.51747, 4.4628, 20.595932], [5.858291, 3.081167, 19.38382], [3.519808, 1.5146, 18.916352], [5.857529, 0.071772, 18.032007], [3.519045, 4.032171, 17.439832], [5.856847, 2.561777, 16.679015], [3.518802, 1.067208, 15.992705], [5.859148, 5.05096, 15.282539], [3.519653, 3.56618, 14.578355], [5.860352, 2.062406, 13.882959], [3.521234, 0.575894, 13.176237], [5.863141, 4.559413, 12.474143], [3.523267, 3.067686, 11.776559], [5.872655, 1.595491, 11.052893], [3.525477, 5.55567, 10.411239], [5.894151, 4.087946, 9.571111], [3.52889, 2.536364, 9.054878], [5.825527, 1.122387, 8.031928], [3.532322, 5.037021, 7.77219], [1.178776, 3.24951, 21.994367], [3.515963, 1.659143, 22.176909], [1.177889, 0.243622, 23.26612], [3.515783, 4.172571, 23.797216], [1.177918, 2.716416, 24.629439], [3.514761, 1.209888, 25.261], [1.176244, 5.207655, 25.991883], [3.513936, 3.719227, 26.698395], [1.17685, 2.21341, 27.398638], [3.513688, 0.725375, 28.110058], [5.847941, 4.706398, 0.364291], [8.188114, 3.220698, 1.065006], [5.85556, 1.723979, 1.770834], [8.189404, 0.239243, 2.463223], [5.879015, 4.21173, 3.23865], [8.190811, 2.706722, 3.835741], [5.81983, 1.239852, 4.669727], [8.190211, 5.199822, 5.120554], [5.883076, 3.823098, 6.407049], [8.231045, 2.079169, 6.387098], [1.179651, 0.570967, 20.653118], [8.191779, 4.46431, 20.597274], [1.181445, 3.081184, 19.383723], [8.194082, 1.514867, 18.914217], [1.181161, 0.071809, 18.031991], [8.193332, 4.033415, 17.435928], [1.179904, 2.561827, 16.679005], [8.193076, 1.070577, 15.988596], [1.1788, 5.051054, 15.282502], [8.193953, 3.568705, 14.563426], [1.180406, 2.062649, 13.883052], [8.195641, 0.587839, 13.163073], [1.181871, 4.559372, 12.474183], [8.197653, 3.081077, 11.745373], [1.177332, 1.595234, 11.051972], [8.200004, 5.595776, 10.37671], [1.160657, 4.087923, 9.57145], [8.20245, 2.582107, 8.950888], [1.23653, 1.118331, 8.032057], [8.201576, 5.110871, 7.778539]]}, "relaxed_by_dft_angstrom": {"symbols": ["Ta", "Ta", "Ta", "Ta", "Ta", "Ta", "Ta", "Ta", "Ta", "Ta", "Ta", "Ta", "Ta", "Ta", "Ta", "Ta", "Ta", "Ta", "Ta", "Ta", "Ta", "Ta", "Ta", "Ta", "Ta", "Ta", "Ta", "Ta", "Ta", "Ta", "Ta", "Ta", "Ta", "Ta", "Ta", "Ta", "Ta", "Ta", "Ta", "Ta", "Ta", "Ta", "Ta", "Ta", "Ta", "Ta", "Ta", "Ta", "Ta", "Ta", "Ta", "Ta", "Ta", "Ta", "Ta", "Ta", "Ta", "Ta", "Ta", "Br", "Ta", "Ta", "Ta", "Ta", "Ta", "Ta", "Ta", "Ta", "Ta", "Ta", "Ta", "Ta", "Ta", "Ta", "Ta", "Ta", "Ta", "Ta", "Ta", "Ta"], "cell": [[9.348517, 0.0, 0.0], [0.0, 5.481054, 0.0], [0.0, 0.0, 28.438871]], "positions": [[5.858727, 3.261605, 22.000719], [8.191641, 1.669356, 22.171931], [5.851515, 0.258642, 23.278585], [8.190811, 4.182628, 23.80199], [5.853681, 2.731422, 24.636324], [8.190723, 1.216875, 25.258625], [5.853667, 5.21595, 25.998783], [8.190461, 3.72609, 26.705833], [5.853125, 2.221056, 27.409124], [8.190416, 0.739417, 28.11731], [1.18088, 4.707824, 0.375894], [3.516293, 3.213008, 1.076843], [1.179412, 1.73269, 1.788087], [3.516702, 0.211866, 2.469163], [1.152348, 4.220157, 3.251665], [3.516613, 2.69947, 3.819294], [1.223302, 1.253393, 4.695816], [3.517738, 5.214238, 5.158202], [1.137007, 3.825671, 6.371133], [3.522198, 2.355203, 6.454853], [5.858456, 0.551996, 20.665722], [3.518963, 4.447636, 20.576721], [5.854851, 3.054021, 19.389402], [3.520443, 1.489118, 18.90573], [5.861342, 0.049849, 18.038117], [3.521001, 4.019014, 17.433672], [5.859618, 2.546549, 16.680192], [3.52165, 1.056422, 15.984929], [5.861513, 5.039944, 15.279287], [3.521944, 3.555491, 14.578917], [5.863875, 2.058972, 13.87149], [3.522436, 0.567779, 13.169857], [5.86419, 4.551047, 12.455518], [3.52263, 3.054871, 11.781242], [5.861987, 1.592057, 11.030706], [3.522897, 5.535294, 10.40571], [5.893939, 4.087937, 9.545623], [3.523158, 2.538302, 9.078252], [5.81103, 1.147569, 8.036002], [3.525384, 5.062666, 7.764721], [1.17599, 3.261619, 22.000912], [3.51752, 1.679978, 22.14542], [1.18124, 0.258748, 23.278876], [3.516624, 4.183602, 23.795974], [1.178932, 2.731504, 24.636541], [3.516338, 1.219662, 25.26121], [1.178793, 5.215823, 25.999027], [3.51619, 3.722876, 26.699707], [1.179143, 2.221074, 27.40948], [3.516442, 0.731617, 28.11252], [5.851504, 4.707773, 0.375639], [8.18992, 3.23238, 1.0731], [5.853125, 1.732692, 1.788162], [8.189951, 0.243377, 2.463726], [5.881602, 4.219019, 3.252259], [8.189566, 2.701795, 3.877405], [5.812019, 1.25376, 4.700116], [8.190208, 5.192892, 5.112591], [5.905901, 3.827357, 6.370661], [8.222093, 2.023951, 6.397486], [1.17955, 0.551923, 20.665889], [8.193222, 4.444573, 20.567514], [1.18628, 3.054116, 19.389572], [8.19474, 1.494902, 18.90883], [1.180868, 0.04988, 18.038182], [8.195319, 4.018117, 17.425845], [1.183467, 2.54653, 16.680057], [8.195999, 1.059599, 15.989299], [1.182146, 5.039892, 15.279141], [8.196317, 3.561012, 14.562298], [1.180442, 2.059105, 13.871323], [8.196632, 0.582444, 13.149668], [1.18071, 4.550875, 12.455073], [8.196223, 3.076134, 11.750498], [1.183488, 1.591719, 11.030596], [8.196854, 5.589433, 10.38204], [1.152498, 4.088064, 9.545797], [8.196472, 2.578243, 8.926122], [1.236386, 1.144178, 8.039402], [8.195057, 5.133085, 7.786779]]}}, {"cell": "Σ11(332) tilt boundary with one Br", "site": "in place of one Ta, with the grains slid, 10 neighbours at 2.81–3.36 Å and the next at 3.64", "energy_from_the_grain_eV": -0.528, "k_mesh": [4, 6, 1], "energy_eV": -788384.1430820513, "stress_GPa": [[-1.3569, -0.0, -0.0], [-0.0, -0.5235, 0.0333], [-0.0, 0.0333, -0.395]], "total_site_moment_bohr_magnetons": 0.0, "start_made_by": "relaxation in the learned potential PET-OMat", "start_angstrom": {"symbols": ["Ta", "Ta", "Ta", "Ta", "Ta", "Ta", "Ta", "Ta", "Ta", "Ta", "Ta", "Ta", "Ta", "Ta", "Ta", "Ta", "Ta", "Ta", "Ta", "Ta", "Ta", "Ta", "Ta", "Ta", "Ta", "Ta", "Ta", "Ta", "Ta", "Ta", "Ta", "Ta", "Ta", "Ta", "Ta", "Ta", "Ta", "Ta", "Ta", "Ta", "Ta", "Ta", "Ta", "Ta", "Ta", "Ta", "Ta", "Ta", "Ta", "Ta", "Ta", "Ta", "Ta", "Ta", "Ta", "Ta", "Ta", "Ta", "Ta", "Ta", "Ta", "Ta", "Ta", "Ta", "Ta", "Ta", "Ta", "Ta", "Ta", "Ta", "Ta", "Ta", "Ta", "Ta", "Br", "Ta", "Ta", "Ta", "Ta", "Ta"], "cell": [[9.348517, 0.0, 0.0], [0.0, 5.481054, 0.0], [0.0, 0.0, 28.438871]], "positions": [[5.856869, 3.012085, 22.235403], [8.193102, 1.43567, 21.742359], [5.856869, 0.51361, 23.504232], [8.194026, 4.425579, 23.389021], [5.856869, 3.26864, 24.841502], [8.1939, 1.694104, 25.024324], [5.856869, 5.779096, 26.143753], [8.193634, 4.209818, 26.620448], [5.856869, 2.772414, 27.486083], [8.191745, 1.246157, 28.073787], [1.18261, 5.253532, 0.391412], [3.522618, 3.75694, 1.070526], [1.18261, 2.254318, 1.77086], [3.52452, 0.780459, 2.498834], [1.18261, 4.748555, 3.16062], [3.537579, 3.285375, 3.897778], [1.18261, 1.760074, 4.585288], [3.536296, 5.782802, 5.315487], [1.18261, 4.297518, 6.006844], [3.501964, 2.774256, 6.638323], [5.856869, -0.003446, 20.883196], [3.520047, 3.952488, 20.349387], [5.856869, 2.471785, 19.562505], [3.520864, 0.989668, 18.852433], [5.856869, -0.517821, 18.154508], [3.532726, 3.485789, 17.430442], [5.856869, 1.984703, 16.746546], [3.529471, 0.503451, 16.03559], [5.856869, 4.486053, 15.326392], [3.507785, 2.969008, 14.642587], [5.856869, 1.552129, 13.846288], [3.577193, -0.033093, 13.299622], [5.856869, 4.050124, 12.399913], [3.612206, 2.501497, 11.96555], [5.856869, 0.988055, 10.741907], [3.234858, 5.085874, 10.645492], [5.856869, 3.812244, 9.324928], [3.519036, 2.329328, 9.24556], [5.856869, 1.39677, 7.534883], [3.599661, 5.240674, 8.036549], [1.18261, 3.010382, 22.233445], [3.520636, 1.43567, 21.742359], [1.18261, 0.513072, 23.502938], [3.519712, 4.425579, 23.389021], [1.18261, 3.267518, 24.839886], [3.519838, 1.694104, 25.024324], [1.18261, 5.777186, 26.14122], [3.520103, 4.209818, 26.620448], [1.18261, 2.768805, 27.484417], [3.521992, 1.246157, 28.073787], [5.856869, 5.256445, 0.395848], [8.19112, 3.75694, 1.070526], [5.856869, 2.260206, 1.779974], [8.189217, 0.780459, 2.498834], [5.856869, 4.764187, 3.184174], [8.176159, 3.285375, 3.897778], [5.856869, 1.785309, 4.615195], [8.177441, 5.782802, 5.315487], [5.856869, 4.312289, 6.109478], [8.211774, 2.774256, 6.638323], [1.18261, -0.00429, 20.882149], [8.193691, 3.952488, 20.349387], [1.18261, 2.468708, 19.561863], [8.192873, 0.989668, 18.852433], [1.18261, -0.528614, 18.158782], [8.181012, 3.485789, 17.430442], [1.18261, 1.968924, 16.752294], [8.184267, 0.503451, 16.03559], [1.18261, 4.488437, 15.359451], [8.205953, 2.969008, 14.642587], [1.18261, 1.432326, 13.922261], [8.136544, -0.033093, 13.299622], [1.18261, 4.040764, 12.602651], [8.101532, 2.501497, 11.96555], [1.18261, 1.783213, 10.784223], [8.478879, 5.085874, 10.645492], [1.18261, 3.917914, 8.775068], [8.194701, 2.329328, 9.24556], [1.18261, 1.243411, 7.426212], [8.114076, 5.240674, 8.036549]]}, "relaxed_by_dft_angstrom": {"symbols": ["Ta", "Ta", "Ta", "Ta", "Ta", "Ta", "Ta", "Ta", "Ta", "Ta", "Ta", "Ta", "Ta", "Ta", "Ta", "Ta", "Ta", "Ta", "Ta", "Ta", "Ta", "Ta", "Ta", "Ta", "Ta", "Ta", "Ta", "Ta", "Ta", "Ta", "Ta", "Ta", "Ta", "Ta", "Ta", "Ta", "Ta", "Ta", "Ta", "Ta", "Ta", "Ta", "Ta", "Ta", "Ta", "Ta", "Ta", "Ta", "Ta", "Ta", "Ta", "Ta", "Ta", "Ta", "Ta", "Ta", "Ta", "Ta", "Ta", "Ta", "Ta", "Ta", "Ta", "Ta", "Ta", "Ta", "Ta", "Ta", "Ta", "Ta", "Ta", "Ta", "Ta", "Ta", "Br", "Ta", "Ta", "Ta", "Ta", "Ta"], "cell": [[9.348517, 0.0, 0.0], [0.0, 5.481054, 0.0], [0.0, 0.0, 28.438871]], "positions": [[5.856869, 2.999004, 22.260617], [8.193517, 1.445089, 21.755359], [5.856869, 0.50984, 23.531721], [8.194348, 4.409453, 23.387531], [5.856869, 3.272824, 24.860558], [8.194023, 1.683891, 24.967304], [5.856869, 5.770025, 26.130953], [8.194024, 4.209806, 26.612901], [5.856869, 2.764053, 27.476837], [8.19328, 1.250153, 28.080854], [1.18261, 5.252229, 0.386898], [3.520419, 3.767536, 1.07888], [1.18261, 2.266868, 1.780341], [3.522943, 0.784719, 2.488097], [1.18261, 4.756523, 3.169957], [3.536288, 3.278757, 3.886528], [1.18261, 1.757417, 4.576895], [3.537029, 5.761815, 5.282611], [1.18261, 4.28264, 5.973892], [3.512778, 2.7588, 6.641494], [5.856869, -0.004624, 20.909571], [3.519873, 3.966503, 20.297691], [5.856869, 2.487657, 19.552492], [3.519485, 0.998507, 18.856213], [5.856869, -0.504139, 18.154503], [3.527623, 3.492106, 17.4525], [5.856869, 1.986439, 16.754827], [3.527108, 0.503216, 16.056941], [5.856869, 4.478058, 15.342843], [3.512301, 2.973633, 14.651927], [5.856869, 1.544139, 13.870523], [3.573237, -0.018052, 13.305717], [5.856869, 4.06347, 12.4151], [3.591825, 2.521852, 11.956938], [5.856869, 1.044791, 10.791341], [3.293035, 5.064247, 10.65422], [5.856869, 3.818563, 9.332406], [3.530967, 2.301522, 9.254853], [5.856869, 1.372725, 7.55333], [3.578941, 5.215372, 8.025597], [1.18261, 3.000196, 22.25627], [3.520221, 1.445089, 21.755359], [1.18261, 0.512428, 23.528921], [3.51939, 4.409453, 23.387531], [1.18261, 3.262466, 24.859287], [3.519715, 1.683891, 24.967304], [1.18261, 5.765749, 26.127532], [3.519714, 4.209806, 26.612901], [1.18261, 2.759043, 27.475716], [3.520457, 1.250153, 28.080854], [5.856869, 5.257766, 0.392238], [8.193318, 3.767536, 1.07888], [5.856869, 2.271736, 1.792279], [8.190794, 0.784719, 2.488097], [5.856869, 4.771341, 3.194249], [8.177449, 3.278757, 3.886528], [5.856869, 1.779664, 4.61561], [8.176709, 5.761815, 5.282611], [5.856869, 4.295989, 6.046964], [8.200959, 2.7588, 6.641494], [1.18261, -0.005586, 20.906617], [8.193865, 3.966503, 20.297691], [1.18261, 2.486095, 19.549516], [8.194253, 0.998507, 18.856213], [1.18261, -0.509301, 18.154146], [8.186114, 3.492106, 17.4525], [1.18261, 1.979506, 16.762018], [8.18663, 0.503216, 16.056941], [1.18261, 4.495995, 15.357745], [8.201437, 2.973633, 14.651927], [1.18261, 1.465317, 13.933943], [8.140501, -0.018052, 13.305717], [1.18261, 4.06985, 12.55707], [8.121913, 2.521852, 11.956938], [1.18261, 1.74817, 10.746256], [8.420703, 5.064247, 10.65422], [1.18261, 3.931793, 8.81132], [8.182771, 2.301522, 9.254853], [1.18261, 1.243758, 7.425176], [8.134797, 5.215372, 8.025597]]}}, {"cell": "clean Σ5(310) tilt boundary", "k_mesh": [3, 3, 2], "energy_eV": -1073966.1591123475, "stress_GPa": [[4.445, -0.6152, -0.0], [-0.6152, 2.4712, -0.0], [-0.0, -0.0, -0.3537]], "total_site_moment_bohr_magnetons": 0.0, "start_made_by": "relaxation in the learned potential PET-OMat", "start_angstrom": {"symbols": ["Ta", "Ta", "Ta", "Ta", "Ta", "Ta", "Ta", "Ta", "Ta", "Ta", "Ta", "Ta", "Ta", "Ta", "Ta", "Ta", "Ta", "Ta", "Ta", "Ta", "Ta", "Ta", "Ta", "Ta", "Ta", "Ta", "Ta", "Ta", "Ta", "Ta", "Ta", "Ta", "Ta", "Ta", "Ta", "Ta", "Ta", "Ta", "Ta", "Ta", "Ta", "Ta", "Ta", "Ta", "Ta", "Ta", "Ta", "Ta", "Ta", "Ta", "Ta", "Ta", "Ta", "Ta", "Ta", "Ta", "Ta", "Ta", "Ta", "Ta", "Ta", "Ta", "Ta", "Ta", "Ta", "Ta", "Ta", "Ta", "Ta", "Ta", "Ta", "Ta", "Ta", "Ta", "Ta", "Ta", "Ta", "Ta", "Ta", "Ta", "Ta", "Ta", "Ta", "Ta", "Ta", "Ta", "Ta", "Ta", "Ta", "Ta", "Ta", "Ta", "Ta", "Ta", "Ta", "Ta", "Ta", "Ta", "Ta", "Ta", "Ta", "Ta", "Ta", "Ta", "Ta", "Ta", "Ta", "Ta"], "cell": [[9.9156, 0.0, 0.0], [0.0, 10.45196, 0.0], [0.0, 0.0, 19.384134]], "positions": [[1.905677, 3.169323, 15.113275], [3.270764, 1.072866, 16.340495], [3.306898, 4.195458, 17.277204], [1.675744, 2.128927, 18.342843], [9.922451, 0.007897, 19.390489], [3.295758, 3.112848, 1.054], [1.664604, 1.046316, 2.11964], [1.700738, 4.168909, 3.056348], [3.065825, 2.072451, 4.283569], [1.079377, 0.556333, 13.975636], [4.097064, 3.685856, 12.748415], [2.480598, 1.582468, 11.811707], [2.502044, 4.741917, 10.746067], [0.833151, 2.620887, 9.698422], [2.469458, 0.499858, 8.650776], [2.490904, 3.659306, 7.585136], [0.874438, 1.555919, 6.648428], [3.892125, 4.685441, 5.421208], [3.558277, 8.395303, 15.113275], [4.923364, 6.298846, 16.340495], [4.959498, 9.421438, 17.277204], [3.328344, 7.354907, 18.342843], [1.659451, 5.233877, 19.390489], [4.948358, 8.338828, 1.054], [3.317204, 6.272296, 2.11964], [3.353338, 9.394889, 3.056348], [4.718425, 7.298431, 4.283569], [2.731977, 5.782313, 13.975636], [5.749664, 8.911836, 12.748415], [4.133198, 6.808448, 11.811707], [4.154644, 9.967897, 10.746067], [2.485751, 7.846867, 9.698422], [4.122058, 5.725838, 8.650776], [4.143504, 8.885286, 7.585136], [2.527038, 6.781899, 6.648428], [5.544725, 9.911421, 5.421208], [5.210877, 3.169323, 15.113275], [6.575964, 1.072866, 16.340495], [6.612098, 4.195458, 17.277204], [4.980944, 2.128927, 18.342843], [3.312051, 0.007897, 19.390489], [6.600958, 3.112848, 1.054], [4.969804, 1.046316, 2.11964], [5.005938, 4.168909, 3.056348], [6.371025, 2.072451, 4.283569], [4.384577, 0.556333, 13.975636], [7.402264, 3.685856, 12.748415], [5.785798, 1.582468, 11.811707], [5.807244, 4.741917, 10.746067], [4.138351, 2.620887, 9.698422], [5.774658, 0.499858, 8.650776], [5.796104, 3.659306, 7.585136], [4.179638, 1.555919, 6.648428], [7.197325, 4.685441, 5.421208], [6.863477, 8.395303, 15.113275], [8.228564, 6.298846, 16.340495], [8.264698, 9.421438, 17.277204], [6.633544, 7.354907, 18.342843], [4.964651, 5.233877, 19.390489], [8.253558, 8.338828, 1.054], [6.622404, 6.272296, 2.11964], [6.658538, 9.394889, 3.056348], [8.023625, 7.298431, 4.283569], [6.037177, 5.782313, 13.975636], [9.054864, 8.911836, 12.748415], [7.438398, 6.808448, 11.811707], [7.459844, 9.967897, 10.746067], [5.790951, 7.846867, 9.698422], [7.427258, 5.725838, 8.650776], [7.448704, 8.885286, 7.585136], [5.832238, 6.781899, 6.648428], [8.849925, 9.911421, 5.421208], [8.516077, 3.169323, 15.113275], [9.881164, 1.072866, 16.340495], [9.917298, 4.195458, 17.277204], [8.286144, 2.128927, 18.342843], [6.617251, 0.007897, 19.390489], [9.906158, 3.112848, 1.054], [8.275004, 1.046316, 2.11964], [8.311138, 4.168909, 3.056348], [9.676225, 2.072451, 4.283569], [7.689777, 0.556333, 13.975636], [0.791864, 3.685856, 12.748415], [9.090998, 1.582468, 11.811707], [9.112444, 4.741917, 10.746067], [7.443551, 2.620887, 9.698422], [9.079858, 0.499858, 8.650776], [9.101304, 3.659306, 7.585136], [7.484838, 1.555919, 6.648428], [0.586925, 4.685441, 5.421208], [0.253077, 8.395303, 15.113275], [1.618164, 6.298846, 16.340495], [1.654298, 9.421438, 17.277204], [0.023144, 7.354907, 18.342843], [8.269851, 5.233877, 19.390489], [1.643158, 8.338828, 1.054], [9.927604, 6.272296, 2.11964], [0.048138, 9.394889, 3.056348], [1.413225, 7.298431, 4.283569], [9.342377, 5.782313, 13.975636], [2.444464, 8.911836, 12.748415], [0.827998, 6.808448, 11.811707], [0.849444, 9.967897, 10.746067], [9.096151, 7.846867, 9.698422], [0.816858, 5.725838, 8.650776], [0.838304, 8.885286, 7.585136], [9.137438, 6.781899, 6.648428], [2.239525, 9.911421, 5.421208]]}, "relaxed_by_dft_angstrom": {"symbols": ["Ta", "Ta", "Ta", "Ta", "Ta", "Ta", "Ta", "Ta", "Ta", "Ta", "Ta", "Ta", "Ta", "Ta", "Ta", "Ta", "Ta", "Ta", "Ta", "Ta", "Ta", "Ta", "Ta", "Ta", "Ta", "Ta", "Ta", "Ta", "Ta", "Ta", "Ta", "Ta", "Ta", "Ta", "Ta", "Ta", "Ta", "Ta", "Ta", "Ta", "Ta", "Ta", "Ta", "Ta", "Ta", "Ta", "Ta", "Ta", "Ta", "Ta", "Ta", "Ta", "Ta", "Ta", "Ta", "Ta", "Ta", "Ta", "Ta", "Ta", "Ta", "Ta", "Ta", "Ta", "Ta", "Ta", "Ta", "Ta", "Ta", "Ta", "Ta", "Ta", "Ta", "Ta", "Ta", "Ta", "Ta", "Ta", "Ta", "Ta", "Ta", "Ta", "Ta", "Ta", "Ta", "Ta", "Ta", "Ta", "Ta", "Ta", "Ta", "Ta", "Ta", "Ta", "Ta", "Ta", "Ta", "Ta", "Ta", "Ta", "Ta", "Ta", "Ta", "Ta", "Ta", "Ta", "Ta", "Ta"], "cell": [[9.9156, 0.0, 0.0], [0.0, 10.45196, 0.0], [0.0, 0.0, 19.384134]], "positions": [[1.894236, 3.07881, 15.076923], [3.283706, 1.064273, 16.367725], [3.313852, 4.16955, 17.258926], [1.668382, 2.124021, 18.364263], [9.922451, 0.007897, 19.390489], [3.30312, 3.117753, 1.03258], [1.65765, 1.072225, 2.137918], [1.687796, 4.177501, 3.029118], [3.077266, 2.162964, 4.31992], [1.067936, 0.46582, 14.011987], [4.110006, 3.677263, 12.721185], [2.487552, 1.55656, 11.829985], [2.494682, 4.737011, 10.724647], [0.833151, 2.620887, 9.698422], [2.47682, 0.504763, 8.672196], [2.48395, 3.685215, 7.566859], [0.861496, 1.564511, 6.675658], [3.903566, 4.775954, 5.384856], [3.546836, 8.30479, 15.076923], [4.936306, 6.290253, 16.367725], [4.966452, 9.39553, 17.258926], [3.320982, 7.350001, 18.364263], [1.659451, 5.233877, 19.390489], [4.95572, 8.343733, 1.03258], [3.31025, 6.298205, 2.137918], [3.340396, 9.403481, 3.029118], [4.729866, 7.388944, 4.31992], [2.720536, 5.6918, 14.011987], [5.762606, 8.903243, 12.721185], [4.140152, 6.78254, 11.829985], [4.147282, 9.962991, 10.724647], [2.485751, 7.846867, 9.698422], [4.12942, 5.730743, 8.672196], [4.13655, 8.911195, 7.566859], [2.514096, 6.790491, 6.675658], [5.556166, 10.001934, 5.384856], [5.199436, 3.07881, 15.076923], [6.588906, 1.064273, 16.367725], [6.619052, 4.16955, 17.258926], [4.973582, 2.124021, 18.364263], [3.312051, 0.007897, 19.390489], [6.60832, 3.117753, 1.03258], [4.96285, 1.072225, 2.137918], [4.992996, 4.177501, 3.029118], [6.382466, 2.162964, 4.31992], [4.373136, 0.46582, 14.011987], [7.415206, 3.677263, 12.721185], [5.792752, 1.55656, 11.829985], [5.799882, 4.737011, 10.724647], [4.138351, 2.620887, 9.698422], [5.78202, 0.504763, 8.672196], [5.78915, 3.685215, 7.566859], [4.166696, 1.564511, 6.675658], [7.208766, 4.775954, 5.384856], [6.852036, 8.30479, 15.076923], [8.241506, 6.290253, 16.367725], [8.271652, 9.39553, 17.258926], [6.626182, 7.350001, 18.364263], [4.964651, 5.233877, 19.390489], [8.26092, 8.343733, 1.03258], [6.61545, 6.298205, 2.137918], [6.645596, 9.403481, 3.029118], [8.035066, 7.388944, 4.31992], [6.025736, 5.6918, 14.011987], [9.067806, 8.903243, 12.721185], [7.445352, 6.78254, 11.829985], [7.452482, 9.962991, 10.724647], [5.790951, 7.846867, 9.698422], [7.43462, 5.730743, 8.672196], [7.44175, 8.911195, 7.566859], [5.819296, 6.790491, 6.675658], [8.861366, 10.001934, 5.384856], [8.504636, 3.07881, 15.076923], [9.894106, 1.064273, 16.367725], [9.924252, 4.16955, 17.258926], [8.278782, 2.124021, 18.364263], [6.617251, 0.007897, 19.390489], [9.91352, 3.117753, 1.03258], [8.26805, 1.072225, 2.137918], [8.298196, 4.177501, 3.029118], [9.687666, 2.162964, 4.31992], [7.678336, 0.46582, 14.011987], [0.804806, 3.677263, 12.721185], [9.097952, 1.55656, 11.829985], [9.105082, 4.737011, 10.724647], [7.443551, 2.620887, 9.698422], [9.08722, 0.504763, 8.672196], [9.09435, 3.685215, 7.566859], [7.471896, 1.564511, 6.675658], [0.598366, 4.775954, 5.384856], [0.241636, 8.30479, 15.076923], [1.631106, 6.290253, 16.367725], [1.661252, 9.39553, 17.258926], [0.015782, 7.350001, 18.364263], [8.269851, 5.233877, 19.390489], [1.65052, 8.343733, 1.03258], [9.92065, 6.298205, 2.137918], [0.035196, 9.403481, 3.029118], [1.424666, 7.388944, 4.31992], [9.330936, 5.6918, 14.011987], [2.457406, 8.903243, 12.721185], [0.834952, 6.78254, 11.829985], [0.842082, 9.962991, 10.724647], [9.096151, 7.846867, 9.698422], [0.82422, 5.730743, 8.672196], [0.83135, 8.911195, 7.566859], [9.124496, 6.790491, 6.675658], [2.250966, 10.001934, 5.384856]]}}, {"cell": "Σ5(310) tilt boundary with one Br", "site": "interstitial, with the grains slid, 8 neighbours at 2.54–2.65 Å and the next at 3.40", "energy_from_the_grain_eV": -2.533, "k_mesh": [3, 3, 2], "energy_eV": -1076759.2643577682, "stress_GPa": [[0.9076, -0.0002, -0.0053], [-0.0002, 0.1828, -0.4824], [-0.0053, -0.4824, -0.456]], "total_site_moment_bohr_magnetons": 0.0, "start_made_by": "relaxation in the learned potential PET-OMat", "start_angstrom": {"symbols": ["Ta", "Ta", "Ta", "Ta", "Ta", "Ta", "Ta", "Ta", "Ta", "Ta", "Ta", "Ta", "Ta", "Ta", "Ta", "Ta", "Ta", "Ta", "Ta", "Ta", "Ta", "Ta", "Ta", "Ta", "Ta", "Ta", "Ta", "Ta", "Ta", "Ta", "Ta", "Ta", "Ta", "Ta", "Ta", "Ta", "Ta", "Ta", "Ta", "Ta", "Ta", "Ta", "Ta", "Ta", "Ta", "Ta", "Ta", "Ta", "Ta", "Ta", "Ta", "Ta", "Ta", "Ta", "Ta", "Ta", "Ta", "Ta", "Ta", "Ta", "Ta", "Ta", "Ta", "Ta", "Ta", "Ta", "Ta", "Ta", "Ta", "Ta", "Ta", "Ta", "Ta", "Ta", "Ta", "Ta", "Ta", "Ta", "Ta", "Ta", "Ta", "Ta", "Ta", "Ta", "Ta", "Ta", "Ta", "Ta", "Ta", "Ta", "Ta", "Ta", "Ta", "Ta", "Ta", "Ta", "Ta", "Ta", "Ta", "Ta", "Ta", "Ta", "Ta", "Ta", "Ta", "Ta", "Ta", "Ta", "Br"], "cell": [[9.9156, 0.0, 0.0], [0.0, 10.45196, 0.0], [0.0, 0.0, 19.384134]], "positions": [[2.061104, 2.837586, 15.035836], [3.739297, 0.870885, 16.425574], [3.736118, 3.946969, 17.24072], [2.068822, 1.936911, 18.344882], [10.338488, -0.209505, 19.343029], [3.721848, 2.919721, 1.011506], [2.041809, 0.802887, 2.058692], [2.05767, 3.990364, 3.0998], [3.602891, 1.818564, 4.050612], [0.411657, 0.677699, 13.835889], [3.741732, 3.878677, 12.854197], [2.083139, 1.822728, 11.868438], [2.065976, 4.952349, 10.795408], [0.422888, 2.867714, 9.722329], [2.061483, 0.719499, 8.758592], [2.06412, 3.950936, 7.6268], [0.409724, 1.817118, 6.759567], [3.621228, 5.192388, 5.348279], [3.711542, 8.054938, 15.036142], [5.393852, 6.095944, 16.429167], [5.387769, 9.16785, 17.238927], [3.722455, 7.157036, 18.353898], [2.073324, 5.027012, 19.347502], [5.387929, 8.148468, 1.040815], [3.711094, 6.069046, 2.109134], [3.719517, 9.215874, 3.102345], [5.391918, 7.187673, 4.118605], [2.061394, 5.903751, 13.838643], [5.393852, 9.09941, 12.855982], [3.736367, 7.044521, 11.863945], [3.730216, 10.164255, 10.800105], [2.082399, 8.065082, 9.72433], [3.72232, 5.986101, 8.718583], [3.724731, 9.179247, 7.625945], [2.021786, 7.074313, 6.748186], [5.391918, 10.25223, 5.349543], [5.369457, 2.83436, 15.035792], [7.048406, 0.870885, 16.425574], [7.039419, 3.946969, 17.24072], [5.373447, 1.930054, 18.340716], [3.738889, -0.213398, 19.342337], [7.054009, 2.919721, 1.011506], [5.373607, 0.820991, 2.084034], [5.367524, 4.009232, 2.951354], [7.180944, 1.818564, 4.050612], [3.715491, 0.677888, 13.839863], [7.045971, 3.878677, 12.854197], [5.387769, 1.816211, 11.874786], [5.373447, 4.947293, 10.782453], [3.712418, 2.8455, 9.753743], [5.387929, 0.734607, 8.740212], [5.373607, 3.975495, 7.792408], [3.600859, 1.693179, 6.796093], [7.162607, 5.192388, 5.348279], [7.027371, 8.054938, 15.036142], [8.70164, 6.096898, 16.429464], [8.690349, 9.166727, 17.245259], [7.024438, 7.157036, 18.353898], [5.380688, 5.021319, 19.363293], [8.686569, 8.136805, 1.040408], [7.036119, 6.069046, 2.109134], [7.01553, 9.215874, 3.102345], [8.731511, 7.206932, 4.113624], [5.369457, 5.90164, 13.838391], [8.697342, 9.099234, 12.849868], [7.039171, 7.044521, 11.863945], [7.016677, 10.164255, 10.800105], [5.380688, 8.076945, 9.722411], [7.053537, 5.986101, 8.718583], [7.022482, 9.179247, 7.625945], [5.367524, 7.049347, 6.74776], [8.760296, 10.185414, 5.353806], [8.677809, 2.837586, 15.035836], [10.351652, 0.865588, 16.426208], [10.345569, 3.947438, 17.243078], [8.678072, 1.936911, 18.344882], [7.022486, -0.213398, 19.342337], [10.345729, 2.942385, 1.036004], [8.705404, 0.802887, 2.058692], [8.677377, 3.990364, 3.0998], [10.349718, 1.958446, 4.099471], [7.023422, 0.677888, 13.839863], [0.436052, 3.879589, 12.850273], [8.692398, 1.822728, 11.868438], [8.680918, 4.952349, 10.795408], [7.048957, 2.8455, 9.753743], [8.714374, 0.719499, 8.758592], [8.683093, 3.950936, 7.6268], [7.134188, 1.693179, 6.796093], [0.434118, 4.969265, 5.353074], [0.411657, 8.068439, 15.037115], [2.086063, 6.096898, 16.429464], [2.085188, 9.166727, 17.245259], [0.415647, 7.156841, 18.355311], [8.688051, 5.027012, 19.347502], [2.089289, 8.136805, 1.040408], [10.331407, 6.030847, 2.106478], [0.409724, 9.199554, 3.079276], [2.052325, 7.206932, 4.113624], [8.677519, 5.903751, 13.838643], [2.090361, 9.099234, 12.849868], [0.429969, 7.043233, 11.861728], [0.415647, 10.168448, 10.797789], [8.678976, 8.065082, 9.72433], [0.430129, 5.944072, 8.717287], [0.415807, 9.169301, 7.655601], [8.713261, 7.074313, 6.748186], [2.023539, 10.185414, 5.353806], [5.380688, 3.11943, 5.389233]]}, "relaxed_by_dft_angstrom": {"symbols": ["Ta", "Ta", "Ta", "Ta", "Ta", "Ta", "Ta", "Ta", "Ta", "Ta", "Ta", "Ta", "Ta", "Ta", "Ta", "Ta", "Ta", "Ta", "Ta", "Ta", "Ta", "Ta", "Ta", "Ta", "Ta", "Ta", "Ta", "Ta", "Ta", "Ta", "Ta", "Ta", "Ta", "Ta", "Ta", "Ta", "Ta", "Ta", "Ta", "Ta", "Ta", "Ta", "Ta", "Ta", "Ta", "Ta", "Ta", "Ta", "Ta", "Ta", "Ta", "Ta", "Ta", "Ta", "Ta", "Ta", "Ta", "Ta", "Ta", "Ta", "Ta", "Ta", "Ta", "Ta", "Ta", "Ta", "Ta", "Ta", "Ta", "Ta", "Ta", "Ta", "Ta", "Ta", "Ta", "Ta", "Ta", "Ta", "Ta", "Ta", "Ta", "Ta", "Ta", "Ta", "Ta", "Ta", "Ta", "Ta", "Ta", "Ta", "Ta", "Ta", "Ta", "Ta", "Ta", "Ta", "Ta", "Ta", "Ta", "Ta", "Ta", "Ta", "Ta", "Ta", "Ta", "Ta", "Ta", "Ta", "Br"], "cell": [[9.9156, 0.0, 0.0], [0.0, 10.45196, 0.0], [0.0, 0.0, 19.384134]], "positions": [[2.077453, 2.92282, 15.031699], [3.72774, 1.098373, 16.447371], [3.730761, 4.171408, 17.186089], [2.07696, 2.172322, 18.34844], [10.339151, -0.014751, 19.33316], [3.720624, 3.127374, 1.037281], [2.0299, 0.987491, 2.024201], [2.067883, 4.204436, 3.107436], [3.510614, 1.889097, 4.027681], [0.421341, 0.530045, 13.87155], [3.724027, 3.675699, 12.84818], [2.076071, 1.60659, 11.843414], [2.070497, 4.753248, 10.817479], [0.422905, 2.642672, 9.712288], [2.061837, 0.496943, 8.702363], [2.051832, 3.747331, 7.578826], [0.424181, 1.594121, 6.744012], [3.664563, 5.088095, 5.352565], [3.720492, 8.142284, 15.028637], [5.381332, 6.327949, 16.450449], [5.381336, 9.383654, 17.182065], [3.731715, 7.380099, 18.370674], [2.076774, 5.2317, 19.3632], [5.381304, 8.332723, 1.06114], [3.727813, 6.251449, 2.119729], [3.736146, 9.395091, 3.099381], [5.381575, 7.309934, 4.191264], [2.067165, 5.759445, 13.888808], [5.379706, 8.899348, 12.836276], [3.726696, 6.84446, 11.853815], [3.732777, 9.977956, 10.793539], [2.076728, 7.874129, 9.720662], [3.709026, 5.769351, 8.74653], [3.7205, 8.972466, 7.546324], [2.042517, 6.824738, 6.800741], [5.380229, 10.131174, 5.348174], [5.380797, 2.921497, 15.033171], [7.035824, 1.09792, 16.446987], [7.031346, 4.171332, 17.186285], [5.381044, 2.164824, 18.353694], [3.735078, -0.010767, 19.336076], [7.041142, 3.127402, 1.037002], [5.380808, 0.983296, 2.036777], [5.380695, 4.173137, 3.009387], [7.249876, 1.888672, 4.026889], [3.730999, 0.52738, 13.87897], [7.03583, 3.67583, 12.847886], [5.380096, 1.604879, 11.852387], [5.380459, 4.762581, 10.81688], [3.70487, 2.63492, 9.753711], [5.38095, 0.503705, 8.709821], [5.38108, 3.789494, 7.826137], [3.675502, 1.583751, 6.770059], [7.097023, 5.087596, 5.352358], [7.040662, 8.142627, 15.028766], [8.693011, 6.329529, 16.460404], [8.684312, 9.384524, 17.185801], [7.030496, 7.379929, 18.370533], [5.381024, 5.232944, 19.371823], [8.682936, 8.326754, 1.068591], [7.034165, 6.251307, 2.119275], [7.026072, 9.395, 3.099761], [8.695151, 7.328074, 4.193958], [5.379648, 5.762032, 13.881828], [8.68322, 8.901502, 12.828387], [7.033809, 6.844446, 11.85365], [7.027642, 9.97795, 10.793429], [5.380404, 7.885637, 9.719164], [7.052469, 5.769257, 8.746488], [7.04049, 8.972588, 7.546082], [5.380127, 6.852215, 6.791077], [8.708939, 10.138551, 5.353669], [8.682862, 2.923189, 15.031608], [10.339468, 1.096363, 16.446363], [10.338863, 4.171905, 17.186759], [8.685064, 2.172176, 18.348405], [7.027342, -0.010908, 19.335864], [10.338789, 3.151961, 1.053798], [8.731811, 0.987373, 2.023813], [8.69312, 4.204358, 3.10723], [10.337418, 2.081722, 4.115346], [7.027407, 0.527592, 13.878453], [0.422109, 3.672933, 12.840962], [8.684266, 1.606654, 11.843166], [8.690516, 4.753328, 10.817352], [7.056647, 2.635037, 9.753532], [8.699526, 0.496962, 8.702332], [8.710787, 3.747249, 7.578366], [7.087127, 1.584563, 6.769398], [0.42284, 4.936692, 5.347222], [0.422366, 8.15534, 15.026293], [2.069331, 6.329924, 16.460787], [2.078496, 9.384615, 17.185677], [0.423285, 7.381395, 18.377461], [8.685421, 5.231497, 19.362993], [2.079609, 8.326813, 1.068739], [10.338917, 6.246311, 2.122049], [0.423224, 9.377952, 3.090155], [2.067768, 7.329395, 4.194405], [8.69211, 5.759561, 13.888355], [2.076157, 8.901525, 12.828502], [0.422529, 6.838555, 11.852165], [0.422422, 9.980112, 10.787665], [8.68409, 7.87413, 9.720517], [0.422781, 5.718012, 8.735681], [0.42286, 8.962239, 7.558615], [8.718135, 6.825479, 6.799886], [2.051858, 10.138651, 5.353261], [5.380661, 3.074376, 5.384727]]}}, {"cell": "Σ5(310) tilt boundary with one Br", "site": "in place of one Ta, 0.6 Å from site 1, with like sites only 2.94 Å apart, 10 neighbours at 2.66–3.57 Å and the next at 3.89", "energy_from_the_grain_eV": -1.351, "k_mesh": [3, 3, 2], "energy_eV": -1066813.7659837448, "stress_GPa": [[3.4736, -0.2816, -0.4133], [-0.2816, 1.787, -0.107], [-0.4133, -0.107, -0.3117]], "total_site_moment_bohr_magnetons": 0.0, "start_made_by": "relaxation in the learned potential PET-OMat", "start_angstrom": {"symbols": ["Ta", "Ta", "Ta", "Ta", "Ta", "Ta", "Ta", "Ta", "Ta", "Ta", "Ta", "Ta", "Ta", "Ta", "Ta", "Ta", "Ta", "Ta", "Ta", "Ta", "Ta", "Ta", "Ta", "Ta", "Ta", "Ta", "Ta", "Ta", "Ta", "Ta", "Ta", "Ta", "Ta", "Ta", "Ta", "Ta", "Ta", "Ta", "Ta", "Ta", "Ta", "Ta", "Ta", "Ta", "Ta", "Ta", "Ta", "Ta", "Ta", "Ta", "Ta", "Ta", "Ta", "Ta", "Ta", "Ta", "Ta", "Ta", "Ta", "Ta", "Ta", "Ta", "Ta", "Ta", "Ta", "Ta", "Ta", "Ta", "Ta", "Ta", "Ta", "Ta", "Ta", "Ta", "Ta", "Ta", "Ta", "Ta", "Ta", "Ta", "Ta", "Ta", "Ta", "Ta", "Ta", "Ta", "Ta", "Ta", "Ta", "Ta", "Ta", "Ta", "Ta", "Ta", "Ta", "Ta", "Ta", "Ta", "Ta", "Br", "Ta", "Ta", "Ta", "Ta", "Ta", "Ta", "Ta", "Ta"], "cell": [[9.9156, 0.0, 0.0], [0.0, 10.45196, 0.0], [0.0, 0.0, 19.384134]], "positions": [[2.0317, 2.951003, 15.039413], [3.341571, 1.06758, 16.41519], [3.35792, 4.191449, 17.255], [1.708693, 2.143219, 18.386603], [9.945796, 0.020685, 19.412206], [3.335692, 3.136759, 1.041588], [1.675621, 1.087566, 2.149238], [1.707593, 4.193288, 3.035688], [3.083637, 2.174018, 4.332632], [1.032324, 0.438501, 14.012311], [4.099197, 3.626346, 12.69121], [2.448021, 1.548822, 11.842729], [2.429961, 4.726035, 10.757301], [0.805254, 2.613695, 9.71786], [2.453585, 0.500978, 8.690664], [2.462033, 3.682264, 7.57394], [0.850559, 1.553943, 6.685122], [3.904322, 4.781254, 5.392408], [3.591475, 8.2855, 15.089965], [5.00136, 6.31127, 16.413504], [4.98158, 9.425002, 17.308515], [3.344092, 7.35972, 18.386637], [1.696327, 5.246758, 19.385453], [4.983061, 8.357492, 1.04657], [3.331395, 6.31232, 2.143884], [3.353496, 9.41866, 3.036471], [4.7228, 7.40957, 4.32856], [2.923005, 5.589859, 14.108159], [5.757545, 8.880801, 12.720779], [4.083126, 6.795398, 11.79687], [4.114122, 9.960465, 10.733328], [2.457377, 7.838425, 9.708151], [4.103767, 5.72025, 8.67118], [4.124797, 8.903625, 7.571899], [2.498118, 6.782387, 6.687862], [5.542132, 10.015089, 5.392821], [5.193729, 3.129018, 15.072448], [6.618508, 1.109383, 16.388973], [6.722992, 4.207147, 17.22041], [5.022101, 2.164521, 18.385178], [3.338532, 0.02581, 19.413066], [6.641888, 3.142927, 1.037175], [4.986599, 1.087002, 2.150891], [5.015207, 4.199305, 3.03367], [6.377875, 2.182114, 4.333987], [4.345946, 0.456638, 14.019339], [7.296259, 3.621911, 12.736744], [5.766704, 1.521557, 11.818961], [5.772916, 4.732758, 10.710425], [4.102393, 2.617057, 9.696806], [5.765858, 0.501135, 8.673348], [5.775571, 3.680098, 7.563265], [4.151619, 1.565053, 6.688321], [7.227787, 4.769538, 5.395366], [6.717011, 8.391492, 15.185529], [8.341, 6.315371, 16.26598], [8.290178, 9.406091, 17.284759], [6.68437, 7.364001, 18.36047], [5.01269, 5.25095, 19.3936], [8.282326, 8.355924, 1.043859], [6.639528, 6.314323, 2.134579], [6.662286, 9.41511, 3.048831], [8.060482, 7.385771, 4.316775], [5.797139, 5.798115, 13.932858], [9.038855, 8.937591, 12.743541], [7.39052, 6.796549, 11.762881], [7.439971, 9.950141, 10.724387], [5.759771, 7.855877, 9.673051], [7.408735, 5.726435, 8.670007], [7.432703, 8.90973, 7.567563], [5.813488, 6.783385, 6.670319], [8.873532, 9.991434, 5.396573], [8.589678, 2.940656, 15.063091], [9.924491, 1.054382, 16.403647], [9.999691, 4.175505, 17.243944], [8.312752, 2.152816, 18.380296], [6.650446, 0.03027, 19.415229], [9.94557, 3.1393, 1.034566], [8.286866, 1.088734, 2.148396], [8.320464, 4.196872, 3.031557], [9.684961, 2.17718, 4.335831], [7.666718, 0.458924, 14.032853], [0.777234, 3.72513, 12.813313], [9.087674, 1.581487, 11.865018], [9.05796, 4.690728, 10.69171], [7.420368, 2.607328, 9.704573], [9.071107, 0.501045, 8.684759], [9.083531, 3.678255, 7.578118], [7.466885, 1.555415, 6.677533], [0.596468, 4.775951, 5.391523], [0.203148, 8.399016, 15.158277], [1.716507, 6.327798, 16.396269], [1.686942, 9.391671, 17.268998], [0.027576, 7.342795, 18.334267], [8.310229, 5.249516, 19.372518], [1.668969, 8.353095, 1.038224], [9.945042, 6.308673, 2.131254], [0.051604, 9.414445, 3.034374], [1.429498, 7.396067, 4.327235], [8.999319, 5.591888, 13.718153], [2.416302, 8.871526, 12.749378], [0.827752, 6.772495, 11.873413], [0.820411, 9.946436, 10.75284], [9.085771, 7.830796, 9.717744], [0.803945, 5.725798, 8.695271], [0.817244, 8.907003, 7.58157], [9.116804, 6.784282, 6.685911], [2.258875, 9.996586, 5.398466]]}, "relaxed_by_dft_angstrom": {"symbols": ["Ta", "Ta", "Ta", "Ta", "Ta", "Ta", "Ta", "Ta", "Ta", "Ta", "Ta", "Ta", "Ta", "Ta", "Ta", "Ta", "Ta", "Ta", "Ta", "Ta", "Ta", "Ta", "Ta", "Ta", "Ta", "Ta", "Ta", "Ta", "Ta", "Ta", "Ta", "Ta", "Ta", "Ta", "Ta", "Ta", "Ta", "Ta", "Ta", "Ta", "Ta", "Ta", "Ta", "Ta", "Ta", "Ta", "Ta", "Ta", "Ta", "Ta", "Ta", "Ta", "Ta", "Ta", "Ta", "Ta", "Ta", "Ta", "Ta", "Ta", "Ta", "Ta", "Ta", "Ta", "Ta", "Ta", "Ta", "Ta", "Ta", "Ta", "Ta", "Ta", "Ta", "Ta", "Ta", "Ta", "Ta", "Ta", "Ta", "Ta", "Ta", "Ta", "Ta", "Ta", "Ta", "Ta", "Ta", "Ta", "Ta", "Ta", "Ta", "Ta", "Ta", "Ta", "Ta", "Ta", "Ta", "Ta", "Ta", "Br", "Ta", "Ta", "Ta", "Ta", "Ta", "Ta", "Ta", "Ta"], "cell": [[9.9156, 0.0, 0.0], [0.0, 10.45196, 0.0], [0.0, 0.0, 19.384134]], "positions": [[2.021868, 2.998366, 15.103116], [3.397457, 1.097952, 16.417979], [3.380621, 4.218112, 17.282904], [1.756135, 2.17253, 18.388641], [9.989204, 0.040942, 19.411579], [3.362725, 3.152124, 1.049209], [1.739869, 1.085334, 2.130331], [1.76767, 4.202461, 3.08735], [3.21559, 2.104332, 4.269272], [0.853814, 0.582042, 13.921706], [4.072912, 3.605684, 12.705248], [2.417217, 1.530321, 11.827083], [2.387912, 4.704926, 10.767857], [0.760339, 2.607418, 9.705303], [2.4055, 0.476677, 8.707554], [2.406376, 3.676292, 7.564699], [0.795972, 1.536597, 6.725296], [3.988318, 4.710483, 5.416125], [3.72195, 8.248712, 15.083778], [5.042309, 6.2834, 16.428747], [5.03161, 9.452594, 17.323222], [3.384944, 7.389392, 18.38506], [1.739431, 5.27656, 19.396744], [5.03373, 8.372916, 1.066614], [3.348672, 6.343211, 2.162977], [3.396867, 9.415342, 3.074655], [4.856372, 7.362493, 4.29661], [2.895601, 5.606353, 14.089434], [5.736399, 8.83914, 12.731787], [4.019636, 6.797402, 11.801988], [4.050656, 9.925127, 10.753466], [2.412151, 7.820803, 9.718746], [4.042983, 5.692156, 8.674415], [4.061865, 8.887099, 7.57789], [2.486789, 6.740686, 6.657587], [5.446571, 10.053164, 5.380592], [5.194694, 3.189106, 15.101537], [6.647612, 1.133452, 16.387822], [6.776475, 4.227744, 17.219174], [5.070053, 2.182083, 18.374238], [3.387966, 0.036012, 19.408183], [6.698247, 3.165427, 1.036674], [5.046536, 1.069067, 2.131126], [5.043205, 4.242147, 3.006631], [6.291016, 2.223967, 4.334162], [4.326903, 0.443107, 13.99418], [7.206117, 3.564003, 12.79646], [5.711713, 1.490375, 11.799338], [5.736764, 4.712058, 10.73403], [4.057958, 2.597033, 9.703772], [5.730691, 0.469659, 8.659741], [5.764368, 3.635534, 7.580284], [4.087541, 1.57221, 6.711797], [7.146691, 4.802902, 5.391599], [6.732837, 8.424502, 15.208819], [8.39524, 6.310484, 16.184455], [8.312755, 9.437928, 17.32061], [6.741531, 7.380729, 18.346588], [5.049452, 5.278235, 19.388632], [8.314305, 8.361791, 1.046417], [6.710254, 6.306102, 2.109333], [6.722167, 9.424374, 3.09859], [8.17962, 7.326726, 4.255532], [5.73951, 5.872517, 13.90005], [8.97793, 8.92751, 12.74961], [7.345842, 6.785195, 11.761692], [7.394337, 9.924277, 10.710764], [5.696216, 7.839098, 9.671207], [7.368205, 5.69587, 8.684842], [7.37855, 8.897323, 7.550016], [5.75057, 6.766676, 6.722279], [8.953951, 9.925249, 5.408297], [8.696602, 2.942809, 15.060568], [9.989879, 1.042285, 16.430111], [10.048434, 4.21359, 17.255917], [8.355259, 2.181671, 18.383346], [6.697611, 0.047678, 19.4172], [9.986164, 3.157573, 1.06377], [8.301644, 1.116939, 2.172167], [8.363401, 4.195218, 3.079071], [9.814928, 2.134393, 4.302337], [7.648688, 0.523909, 14.002001], [0.773766, 3.64888, 12.829817], [9.014297, 1.583916, 11.821804], [9.016455, 4.666442, 10.71486], [7.372088, 2.583862, 9.691672], [9.016433, 0.471263, 8.671518], [9.025813, 3.660776, 7.564946], [7.460012, 1.513484, 6.635748], [0.507213, 4.819075, 5.379102], [0.182139, 8.507037, 15.170302], [1.735935, 6.371092, 16.379454], [1.754862, 9.399922, 17.246942], [0.072918, 7.363462, 18.31196], [8.357633, 5.263249, 19.363054], [1.719775, 8.369144, 1.036109], [10.0015, 6.286293, 2.113942], [0.082561, 9.450816, 3.007447], [1.358102, 7.432724, 4.33122], [8.956717, 5.525772, 13.582466], [2.322774, 8.853992, 12.841476], [0.781596, 6.764075, 11.879428], [0.78661, 9.926971, 10.776164], [9.034384, 7.815412, 9.718214], [0.768127, 5.702255, 8.69], [0.804703, 8.860622, 7.600031], [9.058031, 6.785193, 6.707255], [2.196011, 10.019716, 5.4003]]}}, {"cell": "Σ5(310) tilt boundary with one Br", "site": "in place of one Ta, 0.4 Å from site 2, 10 neighbours at 2.61–3.19 Å and the next at 3.58", "energy_from_the_grain_eV": -1.284, "k_mesh": [3, 3, 2], "energy_eV": -1066813.6974431532, "stress_GPa": [[3.6165, -0.4742, 0.5224], [-0.4742, 2.032, -0.04], [0.5224, -0.04, -0.118]], "total_site_moment_bohr_magnetons": 0.0, "start_made_by": "relaxation in the learned potential PET-OMat", "start_angstrom": {"symbols": ["Ta", "Ta", "Ta", "Ta", "Ta", "Ta", "Ta", "Ta", "Ta", "Ta", "Ta", "Ta", "Ta", "Ta", "Ta", "Ta", "Br", "Ta", "Ta", "Ta", "Ta", "Ta", "Ta", "Ta", "Ta", "Ta", "Ta", "Ta", "Ta", "Ta", "Ta", "Ta", "Ta", "Ta", "Ta", "Ta", "Ta", "Ta", "Ta", "Ta", "Ta", "Ta", "Ta", "Ta", "Ta", "Ta", "Ta", "Ta", "Ta", "Ta", "Ta", "Ta", "Ta", "Ta", "Ta", "Ta", "Ta", "Ta", "Ta", "Ta", "Ta", "Ta", "Ta", "Ta", "Ta", "Ta", "Ta", "Ta", "Ta", "Ta", "Ta", "Ta", "Ta", "Ta", "Ta", "Ta", "Ta", "Ta", "Ta", "Ta", "Ta", "Ta", "Ta", "Ta", "Ta", "Ta", "Ta", "Ta", "Ta", "Ta", "Ta", "Ta", "Ta", "Ta", "Ta", "Ta", "Ta", "Ta", "Ta", "Ta", "Ta", "Ta", "Ta", "Ta", "Ta", "Ta", "Ta", "Ta"], "cell": [[9.9156, 0.0, 0.0], [0.0, 10.45196, 0.0], [0.0, 0.0, 19.384134]], "positions": [[1.914627, 3.077131, 15.081392], [3.303847, 1.05795, 16.382892], [3.340942, 4.155362, 17.279108], [1.703675, 2.116034, 18.385324], [9.961031, -0.001223, 19.401164], [3.356979, 3.107975, 1.06718], [1.703592, 1.067398, 2.188343], [1.753741, 4.120309, 3.140944], [3.432272, 2.09759, 4.17825], [1.051474, 0.479465, 14.016004], [4.080845, 3.681423, 12.729312], [2.454409, 1.564182, 11.823836], [2.450955, 4.736871, 10.713916], [0.785597, 2.65511, 9.745204], [2.471875, 0.490948, 8.697453], [2.389223, 3.693633, 7.484282], [0.732483, 1.550706, 6.894227], [3.87201, 4.795056, 5.388895], [3.559495, 8.30069, 15.076687], [4.954072, 6.278411, 16.378072], [4.993002, 9.379778, 17.257068], [3.350867, 7.336552, 18.374825], [1.697053, 5.220996, 19.410668], [4.992938, 8.316963, 1.022504], [3.339271, 6.267863, 2.158129], [3.380855, 9.392888, 3.039698], [4.737028, 7.384451, 4.308572], [2.697797, 5.704145, 14.01138], [5.738371, 8.908265, 12.73543], [4.102232, 6.784787, 11.824743], [4.107547, 9.963166, 10.740404], [2.44139, 7.863013, 9.68845], [4.070809, 5.73988, 8.663864], [4.080049, 8.942852, 7.563913], [2.476695, 6.819597, 6.68609], [5.483778, 10.063023, 5.327504], [5.207731, 3.076292, 15.079481], [6.609758, 1.05814, 16.373675], [6.65117, 4.152085, 17.264664], [5.010684, 2.114156, 18.365459], [3.342392, -0.006021, 19.382296], [6.671267, 3.102495, 1.038467], [5.052487, 1.028949, 2.096812], [5.066726, 4.162186, 3.064711], [6.592625, 2.093933, 4.229239], [4.337841, 0.484371, 14.007337], [7.39069, 3.680785, 12.740184], [5.758488, 1.569244, 11.840468], [5.755593, 4.735069, 10.731353], [4.069206, 2.63392, 9.678893], [5.730127, 0.516872, 8.711955], [5.734893, 3.729786, 7.589647], [4.206072, 1.612616, 6.689053], [7.221316, 4.774908, 5.404812], [6.872294, 8.28774, 15.07655], [8.264533, 6.276725, 16.381756], [8.298669, 9.382385, 17.261919], [6.657914, 7.334666, 18.365504], [5.001476, 5.219122, 19.396904], [8.303439, 8.31763, 1.031913], [6.649084, 6.268721, 2.130206], [6.674173, 9.354656, 3.027421], [8.142774, 7.332434, 4.261918], [5.999518, 5.699274, 14.008177], [9.049457, 8.898402, 12.738087], [7.416439, 6.784707, 11.836664], [7.406661, 9.9579, 10.756016], [5.737322, 7.845308, 9.704367], [7.374501, 5.7494, 8.689744], [7.383281, 8.959949, 7.598539], [5.785702, 6.82326, 6.678071], [8.611667, 9.992466, 5.25994], [8.531377, 3.067852, 15.078287], [9.918616, 1.058565, 16.385618], [9.958198, 4.154607, 17.272737], [8.319317, 2.114912, 18.374028], [6.66045, -0.012138, 19.375409], [9.988795, 3.107613, 1.071827], [8.352536, 1.05223, 2.156763], [8.355211, 4.139976, 3.050087], [9.858964, 2.182003, 4.363902], [7.674208, 0.466905, 14.019113], [0.781679, 3.68028, 12.732202], [9.062855, 1.563289, 11.838662], [9.065188, 4.740051, 10.727577], [7.409851, 2.633594, 9.70658], [9.003607, 0.497844, 8.731213], [9.018465, 3.750713, 7.553613], [7.363926, 1.570928, 6.720602], [0.409861, 5.054138, 5.293174], [0.258711, 8.298675, 15.080737], [1.654796, 6.282193, 16.384365], [1.687451, 9.382925, 17.270475], [0.047742, 7.337475, 18.37995], [8.316473, 5.212556, 19.392564], [1.684843, 8.335486, 1.044507], [9.981213, 6.262439, 2.160371], [0.068042, 9.433411, 3.057219], [1.465331, 7.495858, 4.32328], [9.31796, 5.698926, 14.015154], [2.42725, 8.901293, 12.73439], [0.804218, 6.784785, 11.825981], [0.809201, 9.971312, 10.721928], [9.064583, 7.865527, 9.704783], [0.786447, 5.722851, 8.655532], [0.783544, 8.932004, 7.549038], [9.041863, 6.86907, 6.735477], [2.245462, 10.123168, 5.3606]]}, "relaxed_by_dft_angstrom": {"symbols": ["Ta", "Ta", "Ta", "Ta", "Ta", "Ta", "Ta", "Ta", "Ta", "Ta", "Ta", "Ta", "Ta", "Ta", "Ta", "Ta", "Br", "Ta", "Ta", "Ta", "Ta", "Ta", "Ta", "Ta", "Ta", "Ta", "Ta", "Ta", "Ta", "Ta", "Ta", "Ta", "Ta", "Ta", "Ta", "Ta", "Ta", "Ta", "Ta", "Ta", "Ta", "Ta", "Ta", "Ta", "Ta", "Ta", "Ta", "Ta", "Ta", "Ta", "Ta", "Ta", "Ta", "Ta", "Ta", "Ta", "Ta", "Ta", "Ta", "Ta", "Ta", "Ta", "Ta", "Ta", "Ta", "Ta", "Ta", "Ta", "Ta", "Ta", "Ta", "Ta", "Ta", "Ta", "Ta", "Ta", "Ta", "Ta", "Ta", "Ta", "Ta", "Ta", "Ta", "Ta", "Ta", "Ta", "Ta", "Ta", "Ta", "Ta", "Ta", "Ta", "Ta", "Ta", "Ta", "Ta", "Ta", "Ta", "Ta", "Ta", "Ta", "Ta", "Ta", "Ta", "Ta", "Ta", "Ta", "Ta"], "cell": [[9.9156, 0.0, 0.0], [0.0, 10.45196, 0.0], [0.0, 0.0, 19.384134]], "positions": [[2.016881, 3.033855, 15.086536], [3.369501, 1.078941, 16.426845], [3.367328, 4.226543, 17.292585], [1.743306, 2.173797, 18.392011], [10.004655, 0.057249, 19.412064], [3.405371, 3.157181, 1.092524], [1.733546, 1.128032, 2.186725], [1.812441, 4.177451, 3.15336], [3.522282, 2.104971, 4.162652], [1.026095, 0.489938, 13.991465], [4.051796, 3.615186, 12.714074], [2.380711, 1.55398, 11.792032], [2.401689, 4.683003, 10.723868], [0.746756, 2.595706, 9.729813], [2.413652, 0.443021, 8.672027], [2.297619, 3.626725, 7.448605], [0.569264, 1.317018, 6.819791], [3.749519, 4.829142, 5.378601], [3.531067, 8.319625, 15.072824], [4.989209, 6.323545, 16.371567], [5.0565, 9.406722, 17.230057], [3.390162, 7.395297, 18.356146], [1.749527, 5.2636, 19.403886], [5.050434, 8.375932, 1.019564], [3.405437, 6.297957, 2.132702], [3.428758, 9.498193, 2.998527], [4.611544, 7.472525, 4.334947], [2.771316, 5.649035, 14.024196], [5.670295, 8.889894, 12.801256], [4.063118, 6.755623, 11.813364], [4.076451, 9.916355, 10.754924], [2.401043, 7.794339, 9.694235], [4.03815, 5.674606, 8.647411], [4.075779, 8.873403, 7.575742], [2.421158, 6.804684, 6.72607], [5.460443, 10.063402, 5.359058], [5.142293, 3.144243, 15.116521], [6.628542, 1.110442, 16.35435], [6.673923, 4.20368, 17.274736], [5.069297, 2.175121, 18.366414], [3.393333, 0.046227, 19.379753], [6.708531, 3.15435, 1.057172], [5.12262, 1.074596, 2.077695], [5.138304, 4.23444, 3.122455], [6.700938, 2.077592, 4.172314], [4.1656, 0.537928, 13.96114], [7.341801, 3.641155, 12.729375], [5.723272, 1.514877, 11.843768], [5.710191, 4.682834, 10.70916], [4.0159, 2.578176, 9.661129], [5.680466, 0.465326, 8.706025], [5.676575, 3.689415, 7.548712], [4.134329, 1.582182, 6.705586], [7.318699, 4.67666, 5.438625], [6.974733, 8.249041, 15.081537], [8.327119, 6.290744, 16.42813], [8.32007, 9.448317, 17.283409], [6.696444, 7.390392, 18.373203], [5.051598, 5.281912, 19.409816], [8.344218, 8.374968, 1.061614], [6.6706, 6.342996, 2.154416], [6.732846, 9.408362, 3.083012], [8.259414, 7.336017, 4.241446], [5.986248, 5.704304, 13.984761], [9.031764, 8.839217, 12.720102], [7.341266, 6.774382, 11.802632], [7.3426, 9.909378, 10.775136], [5.6973, 7.803883, 9.705314], [7.314432, 5.691223, 8.674108], [7.326814, 8.905577, 7.578753], [5.767018, 6.743843, 6.635487], [8.612832, 10.009071, 5.285505], [8.49666, 3.093183, 15.082566], [9.947759, 1.101945, 16.383716], [10.023645, 4.184276, 17.250979], [8.358507, 2.17577, 18.369005], [6.716341, 0.04168, 19.380309], [10.043253, 3.165268, 1.083809], [8.417085, 1.078789, 2.148028], [8.393513, 4.243644, 3.030584], [9.815208, 2.259983, 4.376018], [7.750605, 0.417508, 14.03149], [0.712371, 3.663651, 12.806949], [9.020915, 1.535501, 11.829776], [9.036119, 4.69199, 10.743496], [7.360906, 2.576997, 9.704536], [8.94039, 0.430605, 8.728461], [9.033493, 3.666807, 7.576499], [7.304477, 1.58767, 6.717511], [0.41198, 5.014858, 5.32089], [0.183833, 8.363465, 15.121721], [1.676588, 6.337047, 16.361495], [1.711498, 9.432761, 17.269173], [0.10371, 7.393422, 18.37478], [8.366678, 5.262196, 19.395711], [1.718771, 8.392451, 1.043562], [10.048699, 6.310019, 2.125415], [0.146016, 9.45173, 3.092149], [1.608242, 7.407618, 4.26053], [9.145867, 5.754786, 13.969323], [2.371541, 8.865406, 12.719106], [0.781126, 6.723381, 11.835907], [0.764327, 9.924416, 10.704553], [9.009702, 7.806649, 9.704367], [0.744607, 5.652401, 8.656925], [0.725819, 8.879831, 7.547005], [8.971389, 6.809834, 6.759052], [2.372656, 9.994201, 5.404914]]}}, {"cell": "clean Σ5(210) tilt boundary", "k_mesh": [3, 5, 2], "energy_eV": -835308.8032134116, "stress_GPa": [[0.7953, 0.0157, -0.1755], [0.0157, 1.0416, 0.3076], [-0.1755, 0.3076, 0.9779]], "total_site_moment_bohr_magnetons": 0.0, "start_made_by": "relaxation in the learned potential PET-OMat", "start_angstrom": {"symbols": ["Ta", "Ta", "Ta", "Ta", "Ta", "Ta", "Ta", "Ta", "Ta", "Ta", "Ta", "Ta", "Ta", "Ta", "Ta", "Ta", "Ta", "Ta", "Ta", "Ta", "Ta", "Ta", "Ta", "Ta", "Ta", "Ta", "Ta", "Ta", "Ta", "Ta", "Ta", "Ta", "Ta", "Ta", "Ta", "Ta", "Ta", "Ta", "Ta", "Ta", "Ta", "Ta", "Ta", "Ta", "Ta", "Ta", "Ta", "Ta", "Ta", "Ta", "Ta", "Ta", "Ta", "Ta", "Ta", "Ta", "Ta", "Ta", "Ta", "Ta", "Ta", "Ta", "Ta", "Ta", "Ta", "Ta", "Ta", "Ta", "Ta", "Ta", "Ta", "Ta", "Ta", "Ta", "Ta", "Ta", "Ta", "Ta", "Ta", "Ta", "Ta", "Ta", "Ta", "Ta"], "cell": [[9.9156, 0.0, 0.0], [0.0, 7.390652, -0.0], [-0.110173, -1.354953, 21.16825]], "positions": [[2.331821, 5.720113, 16.46456], [0.707757, 3.437848, 17.27122], [2.367544, 1.198331, 17.72173], [0.707716, -0.966713, 18.577754], [2.358245, 4.180233, 19.387665], [0.709623, 1.94522, 20.054784], [2.362654, -0.242961, 20.779695], [0.817582, 6.259807, 0.418793], [2.470614, 4.071626, 1.143704], [0.821991, 1.836613, 1.810823], [2.47252, 6.983559, 2.620734], [0.812692, 4.818515, 3.476759], [2.47248, 2.578999, 3.927269], [0.848415, 0.296733, 4.733928], [2.388651, 2.924441, 15.149951], [0.732901, 0.554519, 15.19056], [2.448808, 5.698879, 13.828199], [0.764346, 3.420771, 13.027837], [2.407358, 1.151519, 12.613244], [0.765947, 6.351472, 11.695096], [2.420421, 4.150055, 10.894097], [0.759815, 1.866792, 10.304392], [2.41429, -0.334626, 9.503392], [0.772878, 4.865328, 8.585244], [2.41589, 2.596075, 8.170651], [0.731429, 0.317967, 7.370289], [2.447335, 5.462327, 6.007928], [0.791585, 3.092405, 6.048538], [5.637021, 5.720113, 16.46456], [4.012957, 3.437848, 17.27122], [5.672744, 1.198331, 17.72173], [4.012916, -0.966713, 18.577754], [5.663445, 4.180233, 19.387665], [4.014823, 1.94522, 20.054784], [5.667854, -0.242961, 20.779695], [4.122782, 6.259807, 0.418793], [5.775814, 4.071626, 1.143704], [4.127191, 1.836613, 1.810823], [5.77772, 6.983559, 2.620734], [4.117892, 4.818515, 3.476759], [5.77768, 2.578999, 3.927269], [4.153615, 0.296733, 4.733928], [5.693851, 2.924441, 15.149951], [4.038101, 0.554519, 15.19056], [5.754008, 5.698879, 13.828199], [4.069546, 3.420771, 13.027837], [5.712558, 1.151519, 12.613244], [4.071147, 6.351472, 11.695096], [5.725621, 4.150055, 10.894097], [4.065015, 1.866792, 10.304392], [5.71949, -0.334626, 9.503392], [4.078078, 4.865328, 8.585244], [5.72109, 2.596075, 8.170651], [4.036629, 0.317967, 7.370289], [5.752535, 5.462327, 6.007928], [4.096785, 3.092405, 6.048538], [8.942221, 5.720113, 16.46456], [7.318157, 3.437848, 17.27122], [8.977944, 1.198331, 17.72173], [7.318116, -0.966713, 18.577754], [8.968645, 4.180233, 19.387665], [7.320023, 1.94522, 20.054784], [8.973054, -0.242961, 20.779695], [7.427982, 6.259807, 0.418793], [9.081014, 4.071626, 1.143704], [7.432391, 1.836613, 1.810823], [9.08292, 6.983559, 2.620734], [7.423092, 4.818515, 3.476759], [9.08288, 2.578999, 3.927269], [7.458815, 0.296733, 4.733928], [8.999051, 2.924441, 15.149951], [7.343301, 0.554519, 15.19056], [9.059208, 5.698879, 13.828199], [7.374746, 3.420771, 13.027837], [9.017758, 1.151519, 12.613244], [7.376347, 6.351472, 11.695096], [9.030821, 4.150055, 10.894097], [7.370215, 1.866792, 10.304392], [9.02469, -0.334626, 9.503392], [7.383278, 4.865328, 8.585244], [9.02629, 2.596075, 8.170651], [7.341829, 0.317967, 7.370289], [9.057735, 5.462327, 6.007928], [7.401985, 3.092405, 6.048538]]}, "relaxed_by_dft_angstrom": {"symbols": ["Ta", "Ta", "Ta", "Ta", "Ta", "Ta", "Ta", "Ta", "Ta", "Ta", "Ta", "Ta", "Ta", "Ta", "Ta", "Ta", "Ta", "Ta", "Ta", "Ta", "Ta", "Ta", "Ta", "Ta", "Ta", "Ta", "Ta", "Ta", "Ta", "Ta", "Ta", "Ta", "Ta", "Ta", "Ta", "Ta", "Ta", "Ta", "Ta", "Ta", "Ta", "Ta", "Ta", "Ta", "Ta", "Ta", "Ta", "Ta", "Ta", "Ta", "Ta", "Ta", "Ta", "Ta", "Ta", "Ta", "Ta", "Ta", "Ta", "Ta", "Ta", "Ta", "Ta", "Ta", "Ta", "Ta", "Ta", "Ta", "Ta", "Ta", "Ta", "Ta", "Ta", "Ta", "Ta", "Ta", "Ta", "Ta", "Ta", "Ta", "Ta", "Ta", "Ta", "Ta"], "cell": [[9.9156, 0.0, 0.0], [0.0, 7.390652, 0.0], [-0.110173, -1.354953, 21.16825]], "positions": [[2.364726, 5.75536, 16.463257], [0.719216, 3.47511, 17.212908], [2.372584, 1.212873, 17.732911], [0.716067, -0.950375, 18.573926], [2.365039, 4.183487, 19.363281], [0.711628, 1.952813, 20.061091], [2.363083, -0.239271, 20.784407], [0.817154, 6.256117, 0.414081], [2.468608, 4.064034, 1.137398], [0.815198, 1.833359, 1.835207], [2.464169, 6.967221, 2.624562], [0.807653, 4.803973, 3.465577], [2.461021, 2.541736, 3.985581], [0.815511, 0.261486, 4.735232], [2.391079, 2.833322, 15.153283], [0.73687, 0.506057, 15.173899], [2.424393, 5.732761, 13.83112], [0.758031, 3.450797, 13.090516], [2.407962, 1.176406, 12.5863], [0.762352, 6.370511, 11.702015], [2.417459, 4.134384, 10.928939], [0.762777, 1.882463, 10.269549], [2.417885, -0.353665, 9.496474], [0.772275, 4.84044, 8.612188], [2.422205, 2.56605, 8.107973], [0.755844, 0.284086, 7.367368], [2.443366, 5.51079, 6.024589], [0.789157, 3.183525, 6.045205], [5.669926, 5.75536, 16.463257], [4.024416, 3.47511, 17.212908], [5.677784, 1.212873, 17.732911], [4.021267, -0.950375, 18.573926], [5.670239, 4.183487, 19.363281], [4.016828, 1.952813, 20.061091], [5.668283, -0.239271, 20.784407], [4.122354, 6.256117, 0.414081], [5.773808, 4.064034, 1.137398], [4.120398, 1.833359, 1.835207], [5.769369, 6.967221, 2.624562], [4.112853, 4.803973, 3.465577], [5.766221, 2.541736, 3.985581], [4.120711, 0.261486, 4.735232], [5.696279, 2.833322, 15.153283], [4.04207, 0.506057, 15.173899], [5.729593, 5.732761, 13.83112], [4.063231, 3.450797, 13.090516], [5.713162, 1.176406, 12.5863], [4.067552, 6.370511, 11.702015], [5.722659, 4.134384, 10.928939], [4.067977, 1.882463, 10.269549], [5.723085, -0.353665, 9.496474], [4.077475, 4.84044, 8.612188], [5.727405, 2.56605, 8.107973], [4.061044, 0.284086, 7.367368], [5.748566, 5.51079, 6.024589], [4.094357, 3.183525, 6.045205], [8.975126, 5.75536, 16.463257], [7.329616, 3.47511, 17.212908], [8.982984, 1.212873, 17.732911], [7.326467, -0.950375, 18.573926], [8.975439, 4.183487, 19.363281], [7.322028, 1.952813, 20.061091], [8.973483, -0.239271, 20.784407], [7.427554, 6.256117, 0.414081], [9.079008, 4.064034, 1.137398], [7.425598, 1.833359, 1.835207], [9.074569, 6.967221, 2.624562], [7.418053, 4.803973, 3.465577], [9.071421, 2.541736, 3.985581], [7.425911, 0.261486, 4.735232], [9.001479, 2.833322, 15.153283], [7.34727, 0.506057, 15.173899], [9.034793, 5.732761, 13.83112], [7.368431, 3.450797, 13.090516], [9.018362, 1.176406, 12.5863], [7.372752, 6.370511, 11.702015], [9.027859, 4.134384, 10.928939], [7.373177, 1.882463, 10.269549], [9.028285, -0.353665, 9.496474], [7.382675, 4.84044, 8.612188], [9.032605, 2.56605, 8.107973], [7.366244, 0.284086, 7.367368], [9.053766, 5.51079, 6.024589], [7.399557, 3.183525, 6.045205]]}}, {"cell": "Σ5(210) tilt boundary with one Br", "site": "interstitial, 8 neighbours at 2.57–2.70 Å and the next at 3.15", "energy_from_the_grain_eV": -1.515, "k_mesh": [3, 5, 2], "energy_eV": -838100.7081542396, "stress_GPa": [[-1.3062, 0.0059, -0.2207], [0.0059, -0.5515, -0.2993], [-0.2207, -0.2993, -1.967]], "total_site_moment_bohr_magnetons": 0.0, "start_made_by": "relaxation in the learned potential PET-OMat", "start_angstrom": {"symbols": ["Ta", "Ta", "Ta", "Ta", "Ta", "Ta", "Ta", "Ta", "Ta", "Ta", "Ta", "Ta", "Ta", "Ta", "Ta", "Ta", "Ta", "Ta", "Ta", "Ta", "Ta", "Ta", "Ta", "Ta", "Ta", "Ta", "Ta", "Ta", "Ta", "Ta", "Ta", "Ta", "Ta", "Ta", "Ta", "Ta", "Ta", "Ta", "Ta", "Ta", "Ta", "Ta", "Ta", "Ta", "Ta", "Ta", "Ta", "Ta", "Ta", "Ta", "Ta", "Ta", "Ta", "Ta", "Ta", "Ta", "Ta", "Ta", "Ta", "Ta", "Ta", "Ta", "Ta", "Ta", "Ta", "Ta", "Ta", "Ta", "Ta", "Ta", "Ta", "Ta", "Ta", "Ta", "Ta", "Ta", "Ta", "Ta", "Ta", "Ta", "Ta", "Ta", "Ta", "Ta", "Br"], "cell": [[9.9156, 0.0, 0.0], [0.0, 7.390652, 0.0], [-0.110173, -1.354953, 21.16825]], "positions": [[2.348732, 5.757191, 16.489428], [0.712537, 3.459804, 17.21356], [2.367958, 1.19232, 17.723124], [0.704473, -0.980343, 18.576929], [2.352919, 4.139945, 19.344626], [0.698982, 1.904527, 20.035444], [2.347939, -0.285816, 20.764255], [0.796389, 6.189499, 0.369518], [2.449297, 3.983458, 1.097899], [0.799001, 1.757001, 1.801157], [2.485145, 6.873606, 2.530478], [0.789935, 4.732062, 3.406692], [2.439425, 2.454301, 3.972097], [0.894709, 0.13826, 4.594458], [2.389123, 2.845866, 15.173263], [0.739337, 0.528493, 15.147453], [2.415969, 5.781312, 13.893308], [0.769274, 3.540702, 13.12128], [2.413801, 1.27692, 12.636373], [0.745675, 6.483395, 11.780726], [2.430115, 4.272018, 10.970158], [0.786279, 1.997282, 10.327239], [2.481965, -0.224375, 9.741465], [0.78632, 4.982727, 8.627762], [2.464256, 2.71655, 8.178455], [1.339788, 0.217545, 7.433144], [2.484732, 5.438188, 5.832475], [0.810314, 3.233974, 6.052407], [5.655549, 5.755286, 16.48926], [4.020641, 3.458146, 17.21154], [5.674863, 1.191965, 17.723374], [4.011338, -0.979857, 18.57774], [5.660762, 4.140021, 19.344634], [4.005661, 1.904859, 20.032542], [5.656333, -0.28602, 20.763995], [4.107921, 6.190167, 0.368931], [5.763197, 3.983283, 1.097554], [4.100586, 1.776279, 1.804426], [5.70878, 6.872922, 2.529685], [4.099592, 4.690447, 3.395085], [5.74483, 2.452129, 3.973292], [4.069816, 0.177968, 4.75682], [5.711964, 2.84411, 15.173454], [4.050695, 0.520723, 15.150134], [5.760247, 5.78032, 13.893755], [4.079056, 3.544314, 13.142793], [5.743674, 1.276521, 12.636949], [4.085779, 6.486175, 11.865143], [5.746557, 4.272023, 10.969579], [4.093514, 2.061855, 10.371197], [5.709357, -0.22374, 9.738265], [4.092511, 5.017105, 8.596713], [5.73866, 2.718222, 8.178055], [4.118591, 0.360905, 7.507265], [5.70739, 5.43866, 5.830772], [4.096025, 3.060231, 6.060105], [8.960612, 5.759128, 16.478335], [7.32725, 3.461446, 17.21423], [8.979073, 1.191347, 17.72238], [7.318265, -0.980222, 18.576272], [8.964762, 4.140321, 19.347226], [7.312333, 1.904441, 20.035552], [8.959807, -0.290312, 20.76036], [7.419898, 6.189071, 0.36917], [9.064348, 3.989909, 1.106542], [7.401506, 1.757072, 1.801054], [9.054714, 6.891306, 2.546311], [7.409274, 4.730536, 3.406309], [9.049551, 2.456928, 3.934589], [7.248217, 0.135103, 4.591438], [9.00579, 2.857944, 15.167538], [7.363074, 0.525758, 15.148858], [9.04857, 5.780647, 13.870255], [7.389183, 3.54186, 13.118971], [9.036024, 1.27657, 12.61378], [7.423527, 6.482147, 11.780629], [9.046944, 4.261371, 10.938529], [7.399272, 1.997426, 10.327036], [9.051053, -0.246752, 9.490024], [7.39951, 4.983318, 8.626697], [9.05781, 2.647715, 8.230515], [6.89815, 0.220633, 7.430014], [9.053822, 5.431744, 5.936474], [7.383352, 3.23476, 6.052204], [9.05829, 1.050079, 6.234589]]}, "relaxed_by_dft_angstrom": {"symbols": ["Ta", "Ta", "Ta", "Ta", "Ta", "Ta", "Ta", "Ta", "Ta", "Ta", "Ta", "Ta", "Ta", "Ta", "Ta", "Ta", "Ta", "Ta", "Ta", "Ta", "Ta", "Ta", "Ta", "Ta", "Ta", "Ta", "Ta", "Ta", "Ta", "Ta", "Ta", "Ta", "Ta", "Ta", "Ta", "Ta", "Ta", "Ta", "Ta", "Ta", "Ta", "Ta", "Ta", "Ta", "Ta", "Ta", "Ta", "Ta", "Ta", "Ta", "Ta", "Ta", "Ta", "Ta", "Ta", "Ta", "Ta", "Ta", "Ta", "Ta", "Ta", "Ta", "Ta", "Ta", "Ta", "Ta", "Ta", "Ta", "Ta", "Ta", "Ta", "Ta", "Ta", "Ta", "Ta", "Ta", "Ta", "Ta", "Ta", "Ta", "Ta", "Ta", "Ta", "Ta", "Br"], "cell": [[9.9156, 0.0, 0.0], [0.0, 7.390652, 0.0], [-0.110173, -1.354953, 21.16825]], "positions": [[2.358638, 5.703461, 16.468272], [0.720052, 3.422002, 17.231734], [2.375384, 1.161325, 17.730822], [0.71191, -1.006514, 18.562878], [2.362999, 4.124095, 19.348275], [0.710585, 1.887037, 20.036922], [2.361623, -0.309606, 20.763102], [0.812906, 6.184277, 0.362787], [2.463098, 3.969788, 1.103508], [0.823462, 1.746461, 1.787162], [2.489713, 6.860455, 2.546809], [0.809753, 4.713051, 3.386267], [2.464253, 2.451753, 3.974676], [0.878513, 0.143635, 4.618717], [2.383491, 2.846317, 15.181874], [0.734068, 0.526088, 15.189017], [2.411382, 5.808617, 13.873271], [0.75507, 3.568007, 13.148933], [2.408252, 1.298787, 12.634597], [0.739752, 6.499703, 11.771597], [2.414308, 4.292603, 10.987637], [0.7867, 2.013971, 10.353718], [2.478977, -0.207788, 9.717515], [0.775349, 5.020105, 8.611429], [2.459005, 2.760224, 8.216146], [1.270622, 0.297258, 7.445235], [2.483264, 5.402422, 5.799643], [0.789001, 3.19046, 6.085009], [5.669687, 5.703695, 16.467972], [4.024369, 3.422231, 17.226154], [5.673904, 1.161282, 17.730132], [4.019212, -1.008198, 18.566187], [5.667068, 4.123705, 19.347794], [4.013629, 1.884472, 20.037793], [5.662582, -0.309963, 20.761659], [4.117966, 6.178652, 0.376944], [5.770127, 3.969856, 1.101501], [4.114663, 1.745802, 1.81544], [5.732408, 6.859388, 2.53925], [4.109056, 4.67109, 3.396019], [5.751901, 2.452845, 3.971705], [4.108037, 0.164793, 4.727927], [5.707254, 2.84705, 15.180678], [4.046016, 0.522416, 15.186475], [5.73506, 5.808281, 13.873027], [4.065528, 3.570919, 13.160493], [5.725046, 1.299059, 12.633139], [4.072269, 6.50254, 11.838736], [5.735099, 4.292463, 10.985906], [4.078058, 2.083764, 10.373221], [5.681572, -0.206731, 9.709849], [4.083371, 5.027121, 8.593896], [5.715468, 2.761603, 8.216659], [4.080848, 0.367924, 7.448405], [5.718252, 5.404405, 5.79695], [4.100257, 3.040658, 6.079757], [8.970568, 5.70595, 16.453682], [7.328028, 3.421678, 17.231486], [8.982289, 1.160036, 17.72784], [7.327332, -1.007176, 18.562637], [8.973316, 4.122333, 19.348305], [7.317361, 1.886635, 20.036412], [8.970599, -0.304522, 20.751426], [7.425846, 6.183658, 0.360009], [9.075502, 3.978918, 1.101106], [7.406996, 1.746628, 1.784149], [9.071791, 6.878148, 2.527314], [7.411008, 4.713398, 3.383473], [9.06606, 2.485019, 3.878365], [7.332137, 0.140406, 4.60207], [9.002675, 2.854707, 15.182305], [7.357226, 0.526635, 15.186319], [9.031681, 5.818721, 13.847438], [7.376752, 3.568071, 13.147776], [9.023721, 1.299841, 12.624493], [7.40235, 6.499929, 11.769983], [9.032823, 4.285405, 10.949608], [7.369437, 2.014839, 10.351363], [9.034559, -0.213133, 9.507845], [7.391978, 5.022878, 8.607855], [9.044238, 2.697448, 8.318861], [6.890506, 0.304567, 7.426111], [9.05959, 5.424844, 5.813715], [7.406486, 3.195336, 6.083426], [9.048567, 1.152413, 6.227516]]}}, {"cell": "Σ5(210) tilt boundary with one Br", "site": "in place of one Ta, with the grains slid, 8 neighbours at 2.66–2.93 Å and the next at 3.52", "energy_from_the_grain_eV": -1.502, "k_mesh": [3, 5, 2], "energy_eV": -828156.5580981319, "stress_GPa": [[0.7656, 0.0024, -0.1463], [0.0024, 0.7722, 0.2617], [-0.1463, 0.2617, 1.3971]], "total_site_moment_bohr_magnetons": 0.0, "start_made_by": "relaxation in the learned potential PET-OMat", "start_angstrom": {"symbols": ["Ta", "Ta", "Ta", "Ta", "Ta", "Ta", "Ta", "Ta", "Ta", "Ta", "Ta", "Ta", "Ta", "Ta", "Ta", "Ta", "Ta", "Br", "Ta", "Ta", "Ta", "Ta", "Ta", "Ta", "Ta", "Ta", "Ta", "Ta", "Ta", "Ta", "Ta", "Ta", "Ta", "Ta", "Ta", "Ta", "Ta", "Ta", "Ta", "Ta", "Ta", "Ta", "Ta", "Ta", "Ta", "Ta", "Ta", "Ta", "Ta", "Ta", "Ta", "Ta", "Ta", "Ta", "Ta", "Ta", "Ta", "Ta", "Ta", "Ta", "Ta", "Ta", "Ta", "Ta", "Ta", "Ta", "Ta", "Ta", "Ta", "Ta", "Ta", "Ta", "Ta", "Ta", "Ta", "Ta", "Ta", "Ta", "Ta", "Ta", "Ta", "Ta", "Ta", "Ta"], "cell": [[9.9156, 0.0, 0.0], [0.0, 7.390652, 0.0], [-0.110173, -1.354953, 21.16825]], "positions": [[2.372726, 6.344138, 16.302997], [0.692723, 4.084787, 16.972576], [2.337214, 1.858462, 17.782654], [0.692913, -0.337321, 18.49855], [2.334074, 4.790221, 19.281365], [0.683504, 2.608688, 20.040587], [2.329966, 0.368124, 20.721174], [0.789088, 6.866749, 0.336484], [2.443256, 4.696995, 1.204402], [0.781171, 2.459307, 1.69104], [2.412555, 7.554155, 2.470325], [0.807079, 5.332566, 3.760351], [2.447951, 2.942487, 3.852094], [-0.816789, 0.178375, 5.110854], [2.326309, 3.238433, 14.868929], [0.703224, 1.027406, 15.50344], [3.914429, 5.586819, 14.209466], [0.752043, 2.370862, 12.960733], [2.523319, 0.355291, 12.851844], [0.882271, 5.685919, 11.576406], [2.469679, 3.31434, 10.932683], [0.815495, 1.063014, 10.247804], [2.486585, -1.148677, 9.451575], [0.832119, 4.005021, 8.76439], [2.487074, 1.753638, 7.992599], [0.855874, -0.46426, 7.25691], [2.465501, 4.806455, 6.369622], [0.831547, 2.591009, 5.918415], [5.672885, 6.35981, 16.327848], [3.967893, 4.104472, 17.057117], [5.647961, 1.838149, 17.796984], [3.990239, -0.341672, 18.509733], [5.646065, 4.791107, 19.29026], [3.983482, 2.611448, 20.046731], [5.637204, 0.373337, 20.718419], [4.095892, 6.86504, 0.34612], [5.75147, 4.697826, 1.206206], [4.085558, 2.463254, 1.689186], [5.717218, 7.559011, 2.472752], [4.110462, 5.336082, 3.74461], [5.756404, 2.949179, 3.846644], [2.480254, 0.176045, 5.111296], [5.644681, 3.244238, 15.094161], [3.970359, 1.047404, 15.441548], [7.220475, 5.606647, 14.213882], [4.252688, 2.802283, 12.954993], [5.714888, 0.333377, 12.87332], [4.18531, 5.574956, 11.571663], [5.783807, 3.314185, 10.717506], [4.08692, 1.081613, 10.30488], [5.794755, -1.13627, 9.427196], [4.115201, 4.031734, 8.671967], [5.797914, 1.734, 7.980539], [4.155437, -0.468513, 7.243904], [5.779857, 4.813629, 6.351338], [4.134781, 2.59209, 5.910905], [8.9789, 6.348031, 16.301247], [7.327918, 4.104314, 17.056848], [8.958085, 1.857858, 17.783377], [7.309539, -0.341975, 18.511208], [8.95871, 4.790055, 19.280302], [7.299683, 2.611973, 20.046939], [8.944295, 0.36829, 20.72079], [7.398227, 6.865368, 0.345947], [9.059428, 4.697625, 1.2046], [7.392887, 2.462883, 1.688723], [9.024253, 7.55545, 2.470637], [7.417338, 5.338754, 3.745773], [9.061821, 2.945113, 3.85197], [5.788829, 0.180595, 5.113086], [8.958461, 3.245457, 14.875979], [7.348325, 1.049454, 15.441803], [10.522654, 5.713371, 14.206283], [7.156002, 2.81095, 12.945171], [8.901669, 0.361925, 12.901691], [7.496949, 5.559486, 11.575192], [9.108424, 3.308012, 10.951514], [7.468987, 1.085336, 10.308503], [9.095462, -1.151701, 9.445968], [7.471456, 4.031872, 8.674738], [9.10608, 1.755199, 7.99279], [7.473013, -0.468645, 7.24344], [9.094189, 4.807641, 6.369942], [7.444732, 2.592549, 5.912039]]}, "relaxed_by_dft_angstrom": {"symbols": ["Ta", "Ta", "Ta", "Ta", "Ta", "Ta", "Ta", "Ta", "Ta", "Ta", "Ta", "Ta", "Ta", "Ta", "Ta", "Ta", "Ta", "Br", "Ta", "Ta", "Ta", "Ta", "Ta", "Ta", "Ta", "Ta", "Ta", "Ta", "Ta", "Ta", "Ta", "Ta", "Ta", "Ta", "Ta", "Ta", "Ta", "Ta", "Ta", "Ta", "Ta", "Ta", "Ta", "Ta", "Ta", "Ta", "Ta", "Ta", "Ta", "Ta", "Ta", "Ta", "Ta", "Ta", "Ta", "Ta", "Ta", "Ta", "Ta", "Ta", "Ta", "Ta", "Ta", "Ta", "Ta", "Ta", "Ta", "Ta", "Ta", "Ta", "Ta", "Ta", "Ta", "Ta", "Ta", "Ta", "Ta", "Ta", "Ta", "Ta", "Ta", "Ta", "Ta", "Ta"], "cell": [[9.9156, 0.0, 0.0], [0.0, 7.390652, 0.0], [-0.110173, -1.354953, 21.16825]], "positions": [[2.384338, 6.30417, 16.317673], [0.714641, 4.048634, 17.032697], [2.362163, 1.84266, 17.779006], [0.713563, -0.359807, 18.522186], [2.355356, 4.773908, 19.308962], [0.708877, 2.58089, 20.036832], [2.354328, 0.354856, 20.742379], [0.816363, 6.847062, 0.352263], [2.462866, 4.681245, 1.202557], [0.814589, 2.413175, 1.735868], [2.475783, 7.523984, 2.462386], [0.805099, 5.399658, 3.800374], [2.460157, 3.073585, 3.788452], [-0.859415, 0.195974, 5.098371], [2.356707, 3.325996, 14.859903], [0.724601, 1.071085, 15.513899], [4.000253, 5.55952, 14.197756], [0.754246, 2.369646, 12.886778], [2.497503, 0.361404, 12.88907], [0.79514, 5.757225, 11.562404], [2.426909, 3.337996, 10.923259], [0.783989, 1.055463, 10.27445], [2.449573, -1.124014, 9.431407], [0.792915, 4.023367, 8.738946], [2.439271, 1.791914, 8.016466], [0.792924, -0.454251, 7.226008], [2.441241, 4.739884, 6.368151], [0.797089, 2.477386, 5.857089], [5.675881, 6.324995, 16.318534], [4.002536, 4.07085, 17.114723], [5.671769, 1.822716, 17.785495], [4.008299, -0.36236, 18.517075], [5.666984, 4.777499, 19.318781], [4.007257, 2.583092, 20.032877], [5.666417, 0.361887, 20.735356], [4.123365, 6.844707, 0.354734], [5.770816, 4.686326, 1.207913], [4.119987, 2.422477, 1.722317], [5.778948, 7.53608, 2.463911], [4.110684, 5.398867, 3.787931], [5.761786, 3.079488, 3.78466], [2.438633, 0.198607, 5.096253], [5.683198, 3.35382, 15.073709], [3.994127, 1.09982, 15.463995], [7.335074, 5.573538, 14.204261], [4.252658, 2.759818, 12.898351], [5.710137, 0.302199, 12.913625], [4.097139, 5.581797, 11.559419], [5.741083, 3.349121, 10.713175], [4.053053, 1.084454, 10.326505], [5.747786, -1.112713, 9.430599], [4.078071, 4.043531, 8.660811], [5.750514, 1.776813, 8.015003], [4.092354, -0.448847, 7.228199], [5.755968, 4.743702, 6.355037], [4.098582, 2.473914, 5.858573], [8.972004, 6.307368, 16.319621], [7.342684, 4.071037, 17.116082], [8.983082, 1.841912, 17.77981], [7.33346, -0.361406, 18.518476], [8.980789, 4.774736, 19.309803], [7.325767, 2.583597, 20.033382], [8.977696, 0.355369, 20.743615], [7.425331, 6.845358, 0.354877], [9.080186, 4.681524, 1.203058], [7.424017, 2.42323, 1.722681], [9.079921, 7.525159, 2.463951], [7.415466, 5.398401, 3.787643], [9.06495, 3.073856, 3.788045], [5.74584, 0.189771, 5.100325], [9.001263, 3.335344, 14.861703], [7.370599, 1.097537, 15.463415], [10.630815, 5.769194, 14.209099], [7.174813, 2.756902, 12.889447], [8.928125, 0.358309, 12.901481], [7.416818, 5.564322, 11.565052], [9.063775, 3.329394, 10.923073], [7.428936, 1.084386, 10.325795], [9.043848, -1.12742, 9.433863], [7.423802, 4.043401, 8.66184], [9.060231, 1.792192, 8.017629], [7.410021, -0.449774, 7.230459], [9.069282, 4.738161, 6.369136], [7.411578, 2.472026, 5.857701]]}}, {"cell": "Σ5(210) tilt boundary with one Br", "site": "in place of one Ta, 0.4 Å from site 3, with like sites only 2.63 Å apart, 6 neighbours at 2.63–2.83 Å and the next at 3.23", "energy_from_the_grain_eV": -1.467, "k_mesh": [3, 5, 2], "energy_eV": -828156.5257096488, "stress_GPa": [[0.5497, 0.0084, -0.217], [0.0084, 0.7347, 0.3742], [-0.217, 0.3742, 0.8479]], "total_site_moment_bohr_magnetons": 0.0, "start_made_by": "relaxation in the learned potential PET-OMat", "start_angstrom": {"symbols": ["Ta", "Ta", "Ta", "Ta", "Ta", "Ta", "Ta", "Ta", "Ta", "Ta", "Ta", "Ta", "Ta", "Ta", "Ta", "Ta", "Ta", "Ta", "Ta", "Ta", "Ta", "Ta", "Ta", "Ta", "Ta", "Ta", "Ta", "Ta", "Ta", "Ta", "Ta", "Ta", "Ta", "Ta", "Ta", "Ta", "Ta", "Ta", "Ta", "Ta", "Ta", "Ta", "Ta", "Ta", "Ta", "Ta", "Ta", "Ta", "Ta", "Ta", "Ta", "Ta", "Ta", "Ta", "Ta", "Ta", "Ta", "Ta", "Ta", "Ta", "Ta", "Ta", "Ta", "Ta", "Ta", "Ta", "Ta", "Ta", "Ta", "Br", "Ta", "Ta", "Ta", "Ta", "Ta", "Ta", "Ta", "Ta", "Ta", "Ta", "Ta", "Ta", "Ta", "Ta"], "cell": [[9.9156, 0.0, 0.0], [0.0, 7.390652, 0.0], [-0.110173, -1.354953, 21.16825]], "positions": [[2.350822, 5.768692, 16.459441], [0.714778, 3.493467, 17.214951], [2.367913, 1.232436, 17.738351], [0.706258, -0.927824, 18.568402], [2.355573, 4.206475, 19.368653], [0.699316, 1.976957, 20.063597], [2.352395, -0.212513, 20.777839], [0.796934, 6.279465, 0.402847], [2.45736, 4.084119, 1.139372], [0.786391, 1.853376, 1.83358], [2.449139, 6.986288, 2.570815], [0.77504, 4.827842, 3.475007], [2.445368, 2.588245, 3.969088], [0.920478, 0.273077, 4.720035], [2.397261, 2.840296, 15.159512], [0.739505, 0.513928, 15.193704], [2.455241, 5.738436, 13.832238], [0.774581, 3.448782, 13.096578], [2.421972, 1.165166, 12.59939], [0.776362, 6.360945, 11.696213], [2.435815, 4.111651, 10.948287], [0.779082, 1.855326, 10.282738], [2.439177, -0.377368, 9.509125], [0.796605, 4.813835, 8.64338], [2.444162, 2.545462, 8.115728], [0.80973, 0.265613, 7.379173], [2.44413, 5.450711, 6.136285], [0.778149, 3.133458, 6.047345], [5.657665, 5.768637, 16.457973], [4.018374, 3.494114, 17.214759], [5.674196, 1.233313, 17.737497], [4.014592, -0.927718, 18.567888], [5.665224, 4.205974, 19.361862], [4.010571, 1.977409, 20.062614], [5.651343, -0.227383, 20.780377], [4.120388, 6.280213, 0.401252], [5.75007, 4.090502, 1.150433], [4.118718, 1.854322, 1.830495], [5.750123, 7.005583, 2.610579], [4.125463, 4.830211, 3.473729], [5.765651, 2.51346, 3.981867], [3.955313, 0.271899, 4.709571], [5.702177, 2.84535, 15.158678], [4.046943, 0.513419, 15.194499], [5.759746, 5.74322, 13.826909], [4.081567, 3.448792, 13.095986], [5.732558, 1.170379, 12.59692], [4.09028, 6.360804, 11.695603], [5.742043, 4.118383, 10.939776], [4.093182, 1.854873, 10.282788], [5.761774, -0.357386, 9.455995], [4.080867, 4.813288, 8.643872], [5.75089, 2.562066, 8.114478], [4.098901, 0.263826, 7.372902], [5.640761, 5.479639, 6.192189], [4.111682, 3.127175, 6.046282], [8.95984, 5.76881, 16.458068], [7.324251, 3.493052, 17.216643], [8.977337, 1.233285, 17.737408], [7.318282, -0.929103, 18.56999], [8.962276, 4.206155, 19.361907], [7.313482, 1.976477, 20.061652], [8.969438, -0.228292, 20.781452], [7.418206, 6.289119, 0.438578], [9.081331, 4.089409, 1.152233], [7.411858, 1.897222, 1.792128], [9.069703, 7.005124, 2.619547], [7.412875, 4.714457, 3.412547], [9.038972, 2.501983, 3.98963], [7.379991, -0.279947, 4.768369], [9.007418, 2.845027, 15.158882], [7.350864, 0.51787, 15.194642], [9.064419, 5.742449, 13.827329], [7.385957, 3.453594, 13.095048], [9.027156, 1.170211, 12.597178], [7.390657, 6.363951, 11.678674], [9.045511, 4.118462, 10.940099], [7.394498, 1.866422, 10.272353], [9.03076, -0.356811, 9.458156], [7.396603, 4.865966, 8.637718], [9.053478, 2.562862, 8.111576], [7.415435, 0.437111, 7.304695], [9.159408, 5.480716, 6.184902], [7.398804, 3.356934, 6.097532]]}, "relaxed_by_dft_angstrom": {"symbols": ["Ta", "Ta", "Ta", "Ta", "Ta", "Ta", "Ta", "Ta", "Ta", "Ta", "Ta", "Ta", "Ta", "Ta", "Ta", "Ta", "Ta", "Ta", "Ta", "Ta", "Ta", "Ta", "Ta", "Ta", "Ta", "Ta", "Ta", "Ta", "Ta", "Ta", "Ta", "Ta", "Ta", "Ta", "Ta", "Ta", "Ta", "Ta", "Ta", "Ta", "Ta", "Ta", "Ta", "Ta", "Ta", "Ta", "Ta", "Ta", "Ta", "Ta", "Ta", "Ta", "Ta", "Ta", "Ta", "Ta", "Ta", "Ta", "Ta", "Ta", "Ta", "Ta", "Ta", "Ta", "Ta", "Ta", "Ta", "Ta", "Ta", "Br", "Ta", "Ta", "Ta", "Ta", "Ta", "Ta", "Ta", "Ta", "Ta", "Ta", "Ta", "Ta", "Ta", "Ta"], "cell": [[9.9156, 0.0, 0.0], [0.0, 7.390652, 0.0], [-0.110173, -1.354953, 21.16825]], "positions": [[2.367619, 5.76794, 16.473209], [0.721263, 3.489501, 17.215397], [2.373908, 1.227123, 17.730747], [0.716818, -0.93765, 18.580987], [2.364912, 4.187976, 19.37594], [0.701154, 1.966362, 20.063938], [2.362493, -0.219106, 20.783753], [0.814598, 6.274163, 0.406341], [2.466719, 4.079457, 1.145418], [0.786686, 1.836688, 1.828755], [2.462445, 6.987592, 2.587264], [0.773, 4.845364, 3.477412], [2.457637, 2.630148, 3.929304], [0.979567, 0.318384, 4.758221], [2.393981, 2.83577, 15.160226], [0.742382, 0.507529, 15.155388], [2.421135, 5.714228, 13.846612], [0.760344, 3.437399, 13.095353], [2.413406, 1.167423, 12.587216], [0.761636, 6.369442, 11.7223], [2.421929, 4.130449, 10.938392], [0.772303, 1.872923, 10.280029], [2.425731, -0.368251, 9.536076], [0.793576, 4.822897, 8.62464], [2.432141, 2.532136, 8.095582], [0.749042, 0.241123, 7.398172], [2.44402, 5.413789, 6.075343], [0.760652, 3.083175, 6.021633], [5.67505, 5.765518, 16.474208], [4.02716, 3.488595, 17.216126], [5.682159, 1.226839, 17.731404], [4.022537, -0.937977, 18.580491], [5.675293, 4.198011, 19.3684], [4.026162, 1.966612, 20.0633], [5.654885, -0.234011, 20.781281], [4.122902, 6.27482, 0.40531], [5.763661, 4.085576, 1.143101], [4.14406, 1.837711, 1.828124], [5.744978, 6.990506, 2.635824], [4.144056, 4.846226, 3.476541], [5.795739, 2.525304, 3.972865], [3.94649, 0.318711, 4.751605], [5.70157, 2.83563, 15.156451], [4.045705, 0.507031, 15.154617], [5.726059, 5.717277, 13.843567], [4.066141, 3.438391, 13.095589], [5.717865, 1.172334, 12.590474], [4.075379, 6.370107, 11.722177], [5.725288, 4.138442, 10.937462], [4.074706, 1.87344, 10.279677], [5.751426, -0.336023, 9.493487], [4.066591, 4.823561, 8.624301], [5.731187, 2.582182, 8.140526], [4.1117, 0.239765, 7.394295], [5.66409, 5.489861, 6.130294], [4.128396, 3.080385, 6.022077], [8.974312, 5.766944, 16.475267], [7.33212, 3.487488, 17.217732], [8.982072, 1.227442, 17.731708], [7.326866, -0.940135, 18.582767], [8.97142, 4.198428, 19.368058], [7.322073, 1.971819, 20.063531], [8.98558, -0.234034, 20.781838], [7.427289, 6.286784, 0.456435], [9.086697, 4.083782, 1.144769], [7.423019, 1.878802, 1.789265], [9.098037, 6.990274, 2.638436], [7.418055, 4.73447, 3.427807], [9.032398, 2.51633, 3.97573], [7.417655, -0.176684, 4.726718], [9.001727, 2.835703, 15.156348], [7.351908, 0.507966, 15.147262], [9.033069, 5.716065, 13.844963], [7.371309, 3.441696, 13.091698], [9.02459, 1.171474, 12.590412], [7.376543, 6.374836, 11.70994], [9.034305, 4.13816, 10.937704], [7.381989, 1.885786, 10.278095], [9.014763, -0.336575, 9.493377], [7.388615, 4.896652, 8.605356], [9.049058, 2.580107, 8.13898], [7.385329, 0.448757, 7.28511], [9.135346, 5.490385, 6.129001], [7.400939, 3.331704, 6.122852]]}}], "run_times": ["r²SCAN equation of state in the DFT code (1 atoms): 13 s on 16 vCPUs (Intel Xeon).", "vibrations with the learned potential PET-OMat (128 atoms): 99 s on 16 vCPUs (AMD EPYC).", "search for sites, and vibrations, with the learned potential PET-OMat, 4 runs (80 to 128 atoms): 129 to 301 s each on 16 vCPUs (AMD EPYC).", "r²SCAN relaxation, 13 runs (80 to 128 atoms): 41 to 1,211 s each on 16 vCPUs (AMD EPYC, Intel Xeon).", "search for the boundary's structure with the learned potential PET-OMat, 3 runs (80 to 108 atoms): 35 to 61 s each on 16 vCPUs (AMD EPYC)."]}